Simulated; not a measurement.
{"material": "Tc in Co at 400 K", "family": "solutes at the grain boundaries of liners, plugs and other chip metals", "design": {"metal": "Co", "solute": "Tc", "kelvin": 400}, "subject": "A solute's segregation to high-angle grain boundaries of a metal", "method": "The DFT code: r²SCAN with PAW at 420 eV and Gaussian smearing of 0.2 eV, extrapolated to none, with spin where the host is Co, and a starting spin on solutes that may keep one. One solute lies in a crystal of 96 to 128 atoms, or at one of three high-angle boundaries in a periodic bicrystal of 80 to 112. The learned potential PET-OMat (or PET-MAD, for Ti, and for O and F in Co, Mo and W) picks up to four sites at each, and DFT relaxes them. The boundaries' widths, the harmonic vibrations and the thermal expansion come from such a potential. White and Coghlan's isotherm combines the sites. Each energy is corrected, from DFT's stress, for the strain that the cell would release if the grain could swell or the boundary widen. The boundary's stiffness is the potential's.", "check_against_measurements": {"summary": "No usable free energy of one solute was found measured in any of these metals, so the checks are on others. On fourteen pairs in Cu, Ni, Al, Pt and Nb, the change between two solutes was 0.28 eV off, against 0.46 for predicting no change, and on ten in Fe it was 0.55 against 0.35, mostly since P and S were 1.1 and 0.7 eV too strong, with nearly every large change in the right direction. The measured values were about 0.6 of ours, so the error grows with the strength. Four pairs in hcp metals were checked, which is too few for a verdict. Ca and Y in Mg (−0.37 and −0.25 eV) were near the −0.32 and −0.27 that we derived from single boundaries' profiles (Mouhib 2024, whose own value from the peak is about −0.16, and Robson 2016). Co and Cr in Zr were too strong by 1.2 and 0.5 eV, against tracer diffusion's −0.07 and 0 (Corvalán Moya 2007), and the cause is unchecked. In an as-grown Ru film, which needn't be at equilibrium, one impurity that segregates in our calculation wasn't enriched at the boundaries (Wang and co-workers). Nothing checks the deepest site or the added volume, and the clean boundaries' energies, which the reports print, failed a check against hot metals, by threefold in W and Mo.", "properties": {"free energy of segregation to the boundaries": {"bar": "unchecked", "least_change_taken_as_resolved": "0.7 eV"}}, "failed": {"a clean boundary's energy": "an error in a change of 0.60 in the logarithm, against a bar of 0.30 and 0.50 for predicting no change"}}, "limits": "Three ordered boundaries stand for a polycrystal's. The sites fill independently, so solutes neither attract nor repel one another, beyond their own images 5 to 10 Å away. Whether the solute would dissolve or precipitate isn't tested. A site is set aside if the boundary rebuilds around it and stays so without the solute. In the small cell one grain can slide about 1 Å towards a solute. Such sites are kept, and their number is rough. A solute with no preference comes out near −0.05 eV, since the sites that are counted can make several monolayers. The boundaries in Ti, hcp Co and Au include twins or other boundaries of low energy, since some that are more general rebuild in the potential. r²SCAN in the DFT code gives hcp Co a fault of −75 mJ/m², against a measured 27 (Korner 1983), and magnetises Pd, which is held nonmagnetic here. The causes are unchecked. A solute with spin starts from one state in each cell, and no lower one is sought. In test cells of non-magnetic metals, of which only Cu's had a grain boundary, other starts lowered none by more than 0.13 eV, except Co in Au (0.7 eV). At the twist boundaries of Ti and hcp Co, the k-mesh lacks some of the cell's symmetry along its long axis, which the DFT code may warn of. The effect wasn't measured.", "values": [{"property": "volume that one dissolved atom adds", "value": 4.369, "unit": "Å³"}, {"property": "free energy of segregation to the boundaries", "value": -0.425, "unit": "eV"}, {"property": "segregation energy at the deepest site that was calculated", "value": -0.774, "unit": "eV"}], "free_energy_of_segregation_eV_by_kelvin": {"400": -0.425, "500": -0.429, "600": -0.435, "700": -0.443, "800": -0.453, "900": -0.463}, "report": "Co is fcc here, with a = 3.514 Å and a bulk modulus of 210 GPa, and is ferromagnetic, with 1.95 µB an atom.\nIn the grain, Tc (in place of one Co, 12 neighbours at 2.54 Å and the next at 3.51, +0.9 µB) changes the volume by +4.37 Å³, or +40% of one Co atom's. The learned potential PET-OMat relaxed that cell, and r²SCAN relaxed it further.\nThe energy to move one Tc from the grain to each site, without vibrations, so that a negative one attracts it. The learned potential PET-OMat picked and first relaxed these sites, and r²SCAN in the DFT code relaxed them further wherever its forces asked for that. A site's number names a place in that clean boundary, and is the same for every solute in this metal. Its count can take in other sites that are nearly alike.\n  Σ5(210) tilt, clean 1.48 J/m² at 0 K:\n    -0.43 eV, counted as 7.2 sites/nm² (in place of one Co, 0.0 Å from site 3, 12 neighbours at 2.61–2.66 Å and the next at 3.44, +1.2 µB)\n    -0.36 eV, counted as 14.5 sites/nm² (in place of one Co, 0.3 Å from site 2, 12 neighbours at 2.47–2.99 Å and the next at 3.20, +1.2 µB)\n    -0.04 eV, counted as 14.5 sites/nm² (in place of one Co, 0.1 Å from site 4, 12 neighbours at 2.46–2.59 Å and the next at 3.33, +0.7 µB)\n  Σ5(310) tilt, clean 1.42 J/m² at 0 K:\n    -0.77 eV, counted as 5.1 sites/nm² (in place of one Co, 0.0 Å from site 2, 14 neighbours at 2.57–2.79 Å and the next at 3.49, +1.3 µB)\n    -0.22 eV, counted as 15.4 sites/nm² (in place of one Co, 0.1 Å from site 5, 12 neighbours at 2.41–2.89 Å and the next at 3.43, +0.9 µB)\n    -0.12 eV, counted as 10.2 sites/nm² (in place of one Co, 0.1 Å from site 4, 12 neighbours at 2.42–2.76 Å and the next at 3.35, +0.7 µB)\n  Σ5(100) twist, clean 1.22 J/m² at 0 K:\n    -0.46 eV, counted as 6.5 sites/nm² (in place of one Co, 0.0 Å from site 5, 12 neighbours at 2.58–2.66 Å and the next at 3.37, +1.3 µB)\n    -0.25 eV, counted as 25.9 sites/nm² (in place of one Co, 0.2 Å from site 2, 11 neighbours at 2.39–2.84 Å and the next at 3.14, +1.1 µB)\n    -0.08 eV, counted as 19.4 sites/nm² (in place of one Co, 0.1 Å from site 6, with like sites only 2.45 Å apart, 12 neighbours at 2.45–2.59 Å and the next at 3.45, +0.8 µB)\nTo the three boundaries together, at 400 K and a quarter of a monolayer, the free energy of segregation is -0.42 eV. It would be -0.40 without the vibrations and thermal expansion, which are the learned potential's, on the structures that it relaxed.", "cells": [{"cell": "clean grain", "dft_version": "0.2.0", "k_mesh": [6, 6, 6], "energy_eV": -554207.6411889852, "stress_GPa": [[0.1289, 0.0, -0.0], [0.0, 0.1289, 0.0], [-0.0, 0.0, 0.1289]], "total_site_moment_bohr_magnetons": 210.28, "start_made_by": "the ideal lattice", "start_angstrom": {"symbols": ["Co", "Co", "Co", "Co", "Co", "Co", "Co", "Co", "Co", "Co", "Co", "Co", "Co", "Co", "Co", "Co", "Co", "Co", "Co", "Co", "Co", "Co", "Co", "Co", "Co", "Co", "Co", "Co", "Co", "Co", "Co", "Co", "Co", "Co", "Co", "Co", "Co", "Co", "Co", "Co", "Co", "Co", "Co", "Co", "Co", "Co", "Co", "Co", "Co", "Co", "Co", "Co", "Co", "Co", "Co", "Co", "Co", "Co", "Co", "Co", "Co", "Co", "Co", "Co", "Co", "Co", "Co", "Co", "Co", "Co", "Co", "Co", "Co", "Co", "Co", "Co", "Co", "Co", "Co", "Co", "Co", "Co", "Co", "Co", "Co", "Co", "Co", "Co", "Co", "Co", "Co", "Co", "Co", "Co", "Co", "Co", "Co", "Co", "Co", "Co", "Co", "Co", "Co", "Co", "Co", "Co", "Co", "Co"], "cell": [[10.5414, 0.0, 0.0], [0.0, 10.5414, 0.0], [0.0, 0.0, 10.5414]], "positions": [[0.0, 0.0, 0.0], [0.0, 1.7569, 1.7569], [1.7569, 0.0, 1.7569], [1.7569, 1.7569, 0.0], [0.0, 0.0, 3.5138], [0.0, 1.7569, 5.2707], [1.7569, 0.0, 5.2707], [1.7569, 1.7569, 3.5138], [0.0, 0.0, 7.0276], [0.0, 1.7569, 8.7845], [1.7569, 0.0, 8.7845], [1.7569, 1.7569, 7.0276], [0.0, 3.5138, 0.0], [0.0, 5.2707, 1.7569], [1.7569, 3.5138, 1.7569], [1.7569, 5.2707, 0.0], [0.0, 3.5138, 3.5138], [0.0, 5.2707, 5.2707], [1.7569, 3.5138, 5.2707], [1.7569, 5.2707, 3.5138], [0.0, 3.5138, 7.0276], [0.0, 5.2707, 8.7845], [1.7569, 3.5138, 8.7845], [1.7569, 5.2707, 7.0276], [0.0, 7.0276, 0.0], [0.0, 8.7845, 1.7569], [1.7569, 7.0276, 1.7569], [1.7569, 8.7845, 0.0], [0.0, 7.0276, 3.5138], [0.0, 8.7845, 5.2707], [1.7569, 7.0276, 5.2707], [1.7569, 8.7845, 3.5138], [0.0, 7.0276, 7.0276], [0.0, 8.7845, 8.7845], [1.7569, 7.0276, 8.7845], [1.7569, 8.7845, 7.0276], [3.5138, 0.0, 0.0], [3.5138, 1.7569, 1.7569], [5.2707, 0.0, 1.7569], [5.2707, 1.7569, 0.0], [3.5138, 0.0, 3.5138], [3.5138, 1.7569, 5.2707], [5.2707, 0.0, 5.2707], [5.2707, 1.7569, 3.5138], [3.5138, 0.0, 7.0276], [3.5138, 1.7569, 8.7845], [5.2707, 0.0, 8.7845], [5.2707, 1.7569, 7.0276], [3.5138, 3.5138, 0.0], [3.5138, 5.2707, 1.7569], [5.2707, 3.5138, 1.7569], [5.2707, 5.2707, 0.0], [3.5138, 3.5138, 3.5138], [3.5138, 5.2707, 5.2707], [5.2707, 3.5138, 5.2707], [5.2707, 5.2707, 3.5138], [3.5138, 3.5138, 7.0276], [3.5138, 5.2707, 8.7845], [5.2707, 3.5138, 8.7845], [5.2707, 5.2707, 7.0276], [3.5138, 7.0276, 0.0], [3.5138, 8.7845, 1.7569], [5.2707, 7.0276, 1.7569], [5.2707, 8.7845, 0.0], [3.5138, 7.0276, 3.5138], [3.5138, 8.7845, 5.2707], [5.2707, 7.0276, 5.2707], [5.2707, 8.7845, 3.5138], [3.5138, 7.0276, 7.0276], [3.5138, 8.7845, 8.7845], [5.2707, 7.0276, 8.7845], [5.2707, 8.7845, 7.0276], [7.0276, 0.0, 0.0], [7.0276, 1.7569, 1.7569], [8.7845, 0.0, 1.7569], [8.7845, 1.7569, 0.0], [7.0276, 0.0, 3.5138], [7.0276, 1.7569, 5.2707], [8.7845, 0.0, 5.2707], [8.7845, 1.7569, 3.5138], [7.0276, 0.0, 7.0276], [7.0276, 1.7569, 8.7845], [8.7845, 0.0, 8.7845], [8.7845, 1.7569, 7.0276], [7.0276, 3.5138, 0.0], [7.0276, 5.2707, 1.7569], [8.7845, 3.5138, 1.7569], [8.7845, 5.2707, 0.0], [7.0276, 3.5138, 3.5138], [7.0276, 5.2707, 5.2707], [8.7845, 3.5138, 5.2707], [8.7845, 5.2707, 3.5138], [7.0276, 3.5138, 7.0276], [7.0276, 5.2707, 8.7845], [8.7845, 3.5138, 8.7845], [8.7845, 5.2707, 7.0276], [7.0276, 7.0276, 0.0], [7.0276, 8.7845, 1.7569], [8.7845, 7.0276, 1.7569], [8.7845, 8.7845, 0.0], [7.0276, 7.0276, 3.5138], [7.0276, 8.7845, 5.2707], [8.7845, 7.0276, 5.2707], [8.7845, 8.7845, 3.5138], [7.0276, 7.0276, 7.0276], [7.0276, 8.7845, 8.7845], [8.7845, 7.0276, 8.7845], [8.7845, 8.7845, 7.0276]]}, "relaxed_by_dft_angstrom": {"symbols": ["Co", "Co", "Co", "Co", "Co", "Co", "Co", "Co", "Co", "Co", "Co", "Co", "Co", "Co", "Co", "Co", "Co", "Co", "Co", "Co", "Co", "Co", "Co", "Co", "Co", "Co", "Co", "Co", "Co", "Co", "Co", "Co", "Co", "Co", "Co", "Co", "Co", "Co", "Co", "Co", "Co", "Co", "Co", "Co", "Co", "Co", "Co", "Co", "Co", "Co", "Co", "Co", "Co", "Co", "Co", "Co", "Co", "Co", "Co", "Co", "Co", "Co", "Co", "Co", "Co", "Co", "Co", "Co", "Co", "Co", "Co", "Co", "Co", "Co", "Co", "Co", "Co", "Co", "Co", "Co", "Co", "Co", "Co", "Co", "Co", "Co", "Co", "Co", "Co", "Co", "Co", "Co", "Co", "Co", "Co", "Co", "Co", "Co", "Co", "Co", "Co", "Co", "Co", "Co", "Co", "Co", "Co", "Co"], "cell": [[10.5414, 0.0, 0.0], [0.0, 10.5414, 0.0], [0.0, 0.0, 10.5414]], "positions": [[0.0, 0.0, 0.0], [0.0, 1.7569, 1.7569], [1.7569, 0.0, 1.7569], [1.7569, 1.7569, 0.0], [0.0, 0.0, 3.5138], [0.0, 1.7569, 5.2707], [1.7569, 0.0, 5.2707], [1.7569, 1.7569, 3.5138], [0.0, 0.0, 7.0276], [0.0, 1.7569, 8.7845], [1.7569, 0.0, 8.7845], [1.7569, 1.7569, 7.0276], [0.0, 3.5138, 0.0], [0.0, 5.2707, 1.7569], [1.7569, 3.5138, 1.7569], [1.7569, 5.2707, 0.0], [0.0, 3.5138, 3.5138], [0.0, 5.2707, 5.2707], [1.7569, 3.5138, 5.2707], [1.7569, 5.2707, 3.5138], [0.0, 3.5138, 7.0276], [0.0, 5.2707, 8.7845], [1.7569, 3.5138, 8.7845], [1.7569, 5.2707, 7.0276], [0.0, 7.0276, 0.0], [0.0, 8.7845, 1.7569], [1.7569, 7.0276, 1.7569], [1.7569, 8.7845, 0.0], [0.0, 7.0276, 3.5138], [0.0, 8.7845, 5.2707], [1.7569, 7.0276, 5.2707], [1.7569, 8.7845, 3.5138], [0.0, 7.0276, 7.0276], [0.0, 8.7845, 8.7845], [1.7569, 7.0276, 8.7845], [1.7569, 8.7845, 7.0276], [3.5138, 0.0, 0.0], [3.5138, 1.7569, 1.7569], [5.2707, 0.0, 1.7569], [5.2707, 1.7569, 0.0], [3.5138, 0.0, 3.5138], [3.5138, 1.7569, 5.2707], [5.2707, 0.0, 5.2707], [5.2707, 1.7569, 3.5138], [3.5138, 0.0, 7.0276], [3.5138, 1.7569, 8.7845], [5.2707, 0.0, 8.7845], [5.2707, 1.7569, 7.0276], [3.5138, 3.5138, 0.0], [3.5138, 5.2707, 1.7569], [5.2707, 3.5138, 1.7569], [5.2707, 5.2707, 0.0], [3.5138, 3.5138, 3.5138], [3.5138, 5.2707, 5.2707], [5.2707, 3.5138, 5.2707], [5.2707, 5.2707, 3.5138], [3.5138, 3.5138, 7.0276], [3.5138, 5.2707, 8.7845], [5.2707, 3.5138, 8.7845], [5.2707, 5.2707, 7.0276], [3.5138, 7.0276, 0.0], [3.5138, 8.7845, 1.7569], [5.2707, 7.0276, 1.7569], [5.2707, 8.7845, 0.0], [3.5138, 7.0276, 3.5138], [3.5138, 8.7845, 5.2707], [5.2707, 7.0276, 5.2707], [5.2707, 8.7845, 3.5138], [3.5138, 7.0276, 7.0276], [3.5138, 8.7845, 8.7845], [5.2707, 7.0276, 8.7845], [5.2707, 8.7845, 7.0276], [7.0276, 0.0, 0.0], [7.0276, 1.7569, 1.7569], [8.7845, 0.0, 1.7569], [8.7845, 1.7569, 0.0], [7.0276, 0.0, 3.5138], [7.0276, 1.7569, 5.2707], [8.7845, 0.0, 5.2707], [8.7845, 1.7569, 3.5138], [7.0276, 0.0, 7.0276], [7.0276, 1.7569, 8.7845], [8.7845, 0.0, 8.7845], [8.7845, 1.7569, 7.0276], [7.0276, 3.5138, 0.0], [7.0276, 5.2707, 1.7569], [8.7845, 3.5138, 1.7569], [8.7845, 5.2707, 0.0], [7.0276, 3.5138, 3.5138], [7.0276, 5.2707, 5.2707], [8.7845, 3.5138, 5.2707], [8.7845, 5.2707, 3.5138], [7.0276, 3.5138, 7.0276], [7.0276, 5.2707, 8.7845], [8.7845, 3.5138, 8.7845], [8.7845, 5.2707, 7.0276], [7.0276, 7.0276, 0.0], [7.0276, 8.7845, 1.7569], [8.7845, 7.0276, 1.7569], [8.7845, 8.7845, 0.0], [7.0276, 7.0276, 3.5138], [7.0276, 8.7845, 5.2707], [8.7845, 7.0276, 5.2707], [8.7845, 8.7845, 3.5138], [7.0276, 7.0276, 7.0276], [7.0276, 8.7845, 8.7845], [8.7845, 7.0276, 8.7845], [8.7845, 8.7845, 7.0276]]}}, {"cell": "grain with one Tc", "site": "in place of one Co, 12 neighbours at 2.54 Å and the next at 3.51, +0.9 µB", "energy_from_the_grain_eV": 0.0, "dft_version": "0.2.0", "k_mesh": [6, 6, 6], "energy_eV": -554484.7305051641, "stress_GPa": [[-0.6539, -0.0, -0.0], [-0.0, -0.6539, -0.0], [-0.0, -0.0, -0.6539]], "total_site_moment_bohr_magnetons": 208.72, "start_made_by": "relaxation in the learned potential PET-OMat", "start_angstrom": {"symbols": ["Tc", "Co", "Co", "Co", "Co", "Co", "Co", "Co", "Co", "Co", "Co", "Co", "Co", "Co", "Co", "Co", "Co", "Co", "Co", "Co", "Co", "Co", "Co", "Co", "Co", "Co", "Co", "Co", "Co", "Co", "Co", "Co", "Co", "Co", "Co", "Co", "Co", "Co", "Co", "Co", "Co", "Co", "Co", "Co", "Co", "Co", "Co", "Co", "Co", "Co", "Co", "Co", "Co", "Co", "Co", "Co", "Co", "Co", "Co", "Co", "Co", "Co", "Co", "Co", "Co", "Co", "Co", "Co", "Co", "Co", "Co", "Co", "Co", "Co", "Co", "Co", "Co", "Co", "Co", "Co", "Co", "Co", "Co", "Co", "Co", "Co", "Co", "Co", "Co", "Co", "Co", "Co", "Co", "Co", "Co", "Co", "Co", "Co", "Co", "Co", "Co", "Co", "Co", "Co", "Co", "Co", "Co", "Co"], "cell": [[10.5414, 0.0, 0.0], [0.0, 10.5414, 0.0], [0.0, 0.0, 10.5414]], "positions": [[0.001141, 0.002503, 0.005775], [0.001141, 1.781104, 1.784376], [1.779742, 0.002503, 1.784376], [1.779742, 1.781104, 0.005775], [0.001141, 0.002503, 3.516993], [0.001141, 1.760971, 5.276475], [1.759609, 0.002503, 5.276475], [1.761407, 1.762769, 3.522256], [0.001141, 0.002503, 7.035957], [0.001141, 1.781104, 8.768574], [1.779742, 0.002503, 8.768574], [1.761407, 1.762769, 7.030694], [0.001141, 3.513721, 0.005775], [0.001141, 5.273203, 1.764243], [1.761407, 3.518984, 1.766041], [1.759609, 5.273203, 0.005775], [0.001141, 3.523757, 3.527029], [0.001141, 5.273203, 5.276475], [1.76047, 3.518434, 5.276475], [1.76047, 5.273203, 3.521706], [0.001141, 3.523757, 7.025921], [0.001141, 5.273203, 8.788707], [1.761407, 3.518984, 8.786909], [1.76047, 5.273203, 7.031244], [0.001141, 7.032685, 0.005775], [0.001141, 8.765302, 1.784376], [1.761407, 7.027422, 1.766041], [1.779742, 8.765302, 0.005775], [0.001141, 7.022649, 3.527029], [0.001141, 8.785435, 5.276475], [1.76047, 7.027972, 5.276475], [1.761407, 8.783637, 3.522256], [0.001141, 7.022649, 7.025921], [0.001141, 8.765302, 8.768574], [1.761407, 7.027422, 8.786909], [1.761407, 8.783637, 7.030694], [3.512359, 0.002503, 0.005775], [3.517622, 1.762769, 1.766041], [5.271841, 0.002503, 1.764243], [5.271841, 1.760971, 0.005775], [3.522396, 0.002503, 3.527029], [3.517073, 1.761832, 5.276475], [5.271841, 0.002503, 5.276475], [5.271841, 1.761832, 3.521706], [3.522396, 0.002503, 7.025921], [3.517622, 1.762769, 8.786909], [5.271841, 0.002503, 8.788707], [5.271841, 1.761832, 7.031244], [3.522396, 3.523757, 0.005775], [3.517073, 5.273203, 1.765104], [5.271841, 3.518434, 1.765104], [5.271841, 5.273203, 0.005775], [3.516705, 3.518066, 3.521338], [3.516438, 5.273203, 5.276475], [5.271841, 3.517799, 5.276475], [5.271841, 5.273203, 3.521071], [3.516705, 3.518066, 7.031612], [3.517073, 5.273203, 8.787846], [5.271841, 3.518434, 8.787846], [5.271841, 5.273203, 7.031879], [3.522396, 7.022649, 0.005775], [3.517622, 8.783637, 1.766041], [5.271841, 7.027972, 1.765104], [5.271841, 8.785435, 0.005775], [3.516705, 7.02834, 3.521338], [3.517073, 8.784574, 5.276475], [5.271841, 7.028607, 5.276475], [5.271841, 8.784574, 3.521706], [3.516705, 7.02834, 7.031612], [3.517622, 8.783637, 8.786909], [5.271841, 7.027972, 8.787846], [5.271841, 8.784574, 7.031244], [7.031324, 0.002503, 0.005775], [7.026061, 1.762769, 1.766041], [8.76394, 0.002503, 1.784376], [8.76394, 1.781104, 0.005775], [7.021287, 0.002503, 3.527029], [7.02661, 1.761832, 5.276475], [8.784073, 0.002503, 5.276475], [8.782275, 1.762769, 3.522256], [7.021287, 0.002503, 7.025921], [7.026061, 1.762769, 8.786909], [8.76394, 0.002503, 8.768574], [8.782275, 1.762769, 7.030694], [7.021287, 3.523757, 0.005775], [7.02661, 5.273203, 1.765104], [8.782275, 3.518984, 1.766041], [8.784073, 5.273203, 0.005775], [7.026978, 3.518066, 3.521338], [7.027245, 5.273203, 5.276475], [8.783212, 3.518434, 5.276475], [8.783212, 5.273203, 3.521706], [7.026978, 3.518066, 7.031612], [7.02661, 5.273203, 8.787846], [8.782275, 3.518984, 8.786909], [8.783212, 5.273203, 7.031244], [7.021287, 7.022649, 0.005775], [7.026061, 8.783637, 1.766041], [8.782275, 7.027422, 1.766041], [8.76394, 8.765302, 0.005775], [7.026978, 7.02834, 3.521338], [7.02661, 8.784574, 5.276475], [8.783212, 7.027972, 5.276475], [8.782275, 8.783637, 3.522256], [7.026978, 7.02834, 7.031612], [7.026061, 8.783637, 8.786909], [8.782275, 7.027422, 8.786909], [8.782275, 8.783637, 7.030694]]}, "relaxed_by_dft_angstrom": {"symbols": ["Tc", "Co", "Co", "Co", "Co", "Co", "Co", "Co", "Co", "Co", "Co", "Co", "Co", "Co", "Co", "Co", "Co", "Co", "Co", "Co", "Co", "Co", "Co", "Co", "Co", "Co", "Co", "Co", "Co", "Co", "Co", "Co", "Co", "Co", "Co", "Co", "Co", "Co", "Co", "Co", "Co", "Co", "Co", "Co", "Co", "Co", "Co", "Co", "Co", "Co", "Co", "Co", "Co", "Co", "Co", "Co", "Co", "Co", "Co", "Co", "Co", "Co", "Co", "Co", "Co", "Co", "Co", "Co", "Co", "Co", "Co", "Co", "Co", "Co", "Co", "Co", "Co", "Co", "Co", "Co", "Co", "Co", "Co", "Co", "Co", "Co", "Co", "Co", "Co", "Co", "Co", "Co", "Co", "Co", "Co", "Co", "Co", "Co", "Co", "Co", "Co", "Co", "Co", "Co", "Co", "Co", "Co", "Co"], "cell": [[10.5414, 0.0, 0.0], [0.0, 10.5414, 0.0], [0.0, 0.0, 10.5414]], "positions": [[0.001141, 0.002503, 0.005775], [0.001141, 1.796234, 1.799506], [1.794872, 0.002503, 1.799506], [1.794872, 1.796234, 0.005775], [0.001141, 0.002503, 3.513691], [0.001141, 1.759049, 5.276475], [1.757687, 0.002503, 5.276475], [1.763788, 1.76515, 3.52451], [0.001141, 0.002503, 7.039259], [0.001141, 1.796234, 8.753444], [1.794872, 0.002503, 8.753444], [1.763788, 1.76515, 7.02844], [0.001141, 3.510419, 0.005775], [0.001141, 5.273203, 1.762321], [1.763788, 3.521238, 1.768422], [1.757687, 5.273203, 0.005775], [0.001141, 3.525822, 3.529094], [0.001141, 5.273203, 5.276475], [1.761364, 3.521634, 5.276475], [1.761364, 5.273203, 3.524906], [0.001141, 3.525822, 7.023856], [0.001141, 5.273203, 8.790629], [1.763788, 3.521238, 8.784528], [1.761364, 5.273203, 7.028044], [0.001141, 7.035987, 0.005775], [0.001141, 8.750172, 1.799506], [1.763788, 7.025168, 1.768422], [1.794872, 8.750172, 0.005775], [0.001141, 7.020584, 3.529094], [0.001141, 8.787357, 5.276475], [1.761364, 7.024772, 5.276475], [1.763788, 8.781256, 3.52451], [0.001141, 7.020584, 7.023856], [0.001141, 8.750172, 8.753444], [1.763788, 7.025168, 8.784528], [1.763788, 8.781256, 7.02844], [3.509057, 0.002503, 0.005775], [3.519877, 1.76515, 1.768422], [5.271841, 0.002503, 1.762321], [5.271841, 1.759049, 0.005775], [3.52446, 0.002503, 3.529094], [3.520272, 1.762725, 5.276475], [5.271841, 0.002503, 5.276475], [5.271841, 1.762725, 3.524906], [3.52446, 0.002503, 7.023856], [3.519877, 1.76515, 8.784528], [5.271841, 0.002503, 8.790629], [5.271841, 1.762725, 7.028044], [3.52446, 3.525822, 0.005775], [3.520272, 5.273203, 1.765997], [5.271841, 3.521634, 1.765997], [5.271841, 5.273203, 0.005775], [3.518485, 3.519847, 3.523119], [3.517098, 5.273203, 5.276475], [5.271841, 3.51846, 5.276475], [5.271841, 5.273203, 3.521732], [3.518485, 3.519847, 7.029831], [3.520272, 5.273203, 8.786953], [5.271841, 3.521634, 8.786953], [5.271841, 5.273203, 7.031218], [3.52446, 7.020584, 0.005775], [3.519877, 8.781256, 1.768422], [5.271841, 7.024772, 1.765997], [5.271841, 8.787357, 0.005775], [3.518485, 7.026559, 3.523119], [3.520272, 8.783681, 5.276475], [5.271841, 7.027946, 5.276475], [5.271841, 8.783681, 3.524906], [3.518485, 7.026559, 7.029831], [3.519877, 8.781256, 8.784528], [5.271841, 7.024772, 8.786953], [5.271841, 8.783681, 7.028044], [7.034625, 0.002503, 0.005775], [7.023806, 1.76515, 1.768422], [8.74881, 0.002503, 1.799506], [8.74881, 1.796234, 0.005775], [7.019222, 0.002503, 3.529094], [7.02341, 1.762725, 5.276475], [8.785995, 0.002503, 5.276475], [8.779895, 1.76515, 3.52451], [7.019222, 0.002503, 7.023856], [7.023806, 1.76515, 8.784528], [8.74881, 0.002503, 8.753444], [8.779895, 1.76515, 7.02844], [7.019222, 3.525822, 0.005775], [7.02341, 5.273203, 1.765997], [8.779895, 3.521238, 1.768422], [8.785995, 5.273203, 0.005775], [7.025198, 3.519847, 3.523119], [7.026585, 5.273203, 5.276475], [8.782319, 3.521634, 5.276475], [8.782319, 5.273203, 3.524906], [7.025198, 3.519847, 7.029831], [7.02341, 5.273203, 8.786953], [8.779895, 3.521238, 8.784528], [8.782319, 5.273203, 7.028044], [7.019222, 7.020584, 0.005775], [7.023806, 8.781256, 1.768422], [8.779895, 7.025168, 1.768422], [8.74881, 8.750172, 0.005775], [7.025198, 7.026559, 3.523119], [7.02341, 8.783681, 5.276475], [8.782319, 7.024772, 5.276475], [8.779895, 8.781256, 3.52451], [7.025198, 7.026559, 7.029831], [7.023806, 8.781256, 8.784528], [8.779895, 7.025168, 8.784528], [8.779895, 8.781256, 7.02844]]}}, {"cell": "clean Σ5(210) tilt boundary", "dft_version": "0.2.0", "k_mesh": [5, 4, 2], "energy_eV": -451566.4246210194, "stress_GPa": [[1.6314, -0.0106, 0.0351], [-0.0106, 3.216, 0.0229], [0.0351, 0.0229, 0.1059]], "total_site_moment_bohr_magnetons": 171.86, "start_made_by": "relaxation in the learned potential PET-OMat", "start_angstrom": {"symbols": ["Co", "Co", "Co", "Co", "Co", "Co", "Co", "Co", "Co", "Co", "Co", "Co", "Co", "Co", "Co", "Co", "Co", "Co", "Co", "Co", "Co", "Co", "Co", "Co", "Co", "Co", "Co", "Co", "Co", "Co", "Co", "Co", "Co", "Co", "Co", "Co", "Co", "Co", "Co", "Co", "Co", "Co", "Co", "Co", "Co", "Co", "Co", "Co", "Co", "Co", "Co", "Co", "Co", "Co", "Co", "Co", "Co", "Co", "Co", "Co", "Co", "Co", "Co", "Co", "Co", "Co", "Co", "Co", "Co", "Co", "Co", "Co", "Co", "Co", "Co", "Co", "Co", "Co", "Co", "Co", "Co", "Co", "Co", "Co", "Co", "Co", "Co", "Co"], "cell": [[7.0276, 0.0, 0.0], [0.0, 7.857096, -0.0], [-1.7569, -0.78571, 17.805987]], "positions": [[1.753147, 3.133728, 14.070207], [3.510207, 4.693011, 14.590036], [1.753363, 6.259583, 15.442981], [1.753302, 3.944539, 16.295298], [3.510115, 5.486709, 17.005949], [5.267083, -0.78548, 17.817278], [1.753352, 1.585137, 0.82262], [3.510165, 3.127307, 1.533271], [3.510104, 0.812263, 2.385587], [1.75326, 2.378835, 3.238532], [3.510319, 3.938118, 3.758361], [1.752694, 5.520577, 12.975297], [1.753119, 3.137698, 11.877654], [3.509909, 4.696283, 11.354159], [3.509965, 2.325697, 10.513047], [1.753144, 3.947771, 9.649158], [1.753283, 1.571649, 8.914284], [3.510322, 3.124075, 8.17941], [1.753502, 4.74615, 7.315522], [1.753558, 2.375563, 6.474409], [3.510348, 3.934149, 5.950914], [3.510773, 1.551269, 4.853271], [3.510047, 7.062276, 14.070207], [5.267107, 0.764463, 14.590036], [3.510263, 2.331036, 15.442981], [3.510202, 0.015991, 16.295298], [5.267015, 1.558161, 17.005949], [-0.003617, 3.143068, 17.817278], [3.510252, 5.513685, 0.82262], [5.267065, 7.055855, 1.533271], [5.267004, 4.740811, 2.385587], [3.51016, 6.307383, 3.238532], [5.267219, 0.00957, 3.758361], [3.509594, 1.59203, 12.975297], [3.510019, 7.066245, 11.877654], [5.266809, 0.767735, 11.354159], [5.266865, 6.254244, 10.513047], [3.510044, 0.019223, 9.649158], [3.510183, 5.500197, 8.914284], [5.267222, 7.052623, 8.17941], [3.510402, 0.817602, 7.315522], [3.510458, 6.304111, 6.474409], [5.267248, 0.005601, 5.950914], [5.267673, 5.479817, 4.853271], [5.266947, 3.133728, 14.070207], [-0.003593, 4.693011, 14.590036], [5.267163, 6.259583, 15.442981], [5.267102, 3.944539, 16.295298], [-0.003685, 5.486709, 17.005949], [1.753283, -0.78548, 17.817278], [5.267152, 1.585137, 0.82262], [-0.003635, 3.127307, 1.533271], [-0.003696, 0.812263, 2.385587], [5.26706, 2.378835, 3.238532], [-0.003481, 3.938118, 3.758361], [5.266494, 5.520577, 12.975297], [5.266919, 3.137698, 11.877654], [-0.003891, 4.696283, 11.354159], [-0.003835, 2.325697, 10.513047], [5.266944, 3.947771, 9.649158], [5.267083, 1.571649, 8.914284], [-0.003478, 3.124075, 8.17941], [5.267302, 4.74615, 7.315522], [5.267358, 2.375563, 6.474409], [-0.003452, 3.934149, 5.950914], [-0.003027, 1.551269, 4.853271], [-0.003753, 7.062276, 14.070207], [1.753307, 0.764463, 14.590036], [-0.003537, 2.331036, 15.442981], [-0.003598, 0.015991, 16.295298], [1.753215, 1.558161, 17.005949], [3.510183, 3.143068, 17.817278], [-0.003548, 5.513685, 0.82262], [1.753265, 7.055855, 1.533271], [1.753204, 4.740811, 2.385587], [-0.00364, 6.307383, 3.238532], [1.753419, 0.00957, 3.758361], [-0.004206, 1.59203, 12.975297], [-0.003781, 7.066245, 11.877654], [1.753009, 0.767735, 11.354159], [1.753065, 6.254244, 10.513047], [-0.003756, 0.019223, 9.649158], [-0.003617, 5.500197, 8.914284], [1.753422, 7.052623, 8.17941], [-0.003398, 0.817602, 7.315522], [-0.003342, 6.304111, 6.474409], [1.753448, 0.005601, 5.950914], [1.753873, 5.479817, 4.853271]]}, "relaxed_by_dft_angstrom": {"symbols": ["Co", "Co", "Co", "Co", "Co", "Co", "Co", "Co", "Co", "Co", "Co", "Co", "Co", "Co", "Co", "Co", "Co", "Co", "Co", "Co", "Co", "Co", "Co", "Co", "Co", "Co", "Co", "Co", "Co", "Co", "Co", "Co", "Co", "Co", "Co", "Co", "Co", "Co", "Co", "Co", "Co", "Co", "Co", "Co", "Co", "Co", "Co", "Co", "Co", "Co", "Co", "Co", "Co", "Co", "Co", "Co", "Co", "Co", "Co", "Co", "Co", "Co", "Co", "Co", "Co", "Co", "Co", "Co", "Co", "Co", "Co", "Co", "Co", "Co", "Co", "Co", "Co", "Co", "Co", "Co", "Co", "Co", "Co", "Co", "Co", "Co", "Co", "Co"], "cell": [[7.0276, 0.0, 0.0], [0.0, 7.857096, 0.0], [-1.7569, -0.78571, 17.805987]], "positions": [[1.753403, 3.126752, 14.063715], [3.510309, 4.68473, 14.605615], [1.753304, 6.254845, 15.459917], [1.75337, 3.94184, 16.287407], [3.510266, 5.491234, 17.007361], [5.267083, -0.78548, 17.817278], [1.753201, 1.580612, 0.821207], [3.510097, 3.130007, 1.541161], [3.510163, 0.817001, 2.368651], [1.753158, 2.387116, 3.222953], [3.510063, 3.945094, 3.764853], [1.753025, 5.52484, 12.976732], [1.752983, 3.131037, 11.879602], [3.509924, 4.687573, 11.351225], [3.509956, 2.321942, 10.498071], [1.753191, 3.946679, 9.653115], [1.753283, 1.571649, 8.914284], [3.510276, 3.125167, 8.175454], [1.753511, 4.749904, 7.330497], [1.753543, 2.384273, 6.477343], [3.510484, 3.940809, 5.948966], [3.510442, 1.547006, 4.851836], [3.510303, 7.0553, 14.063715], [5.267209, 0.756182, 14.605615], [3.510204, 2.326297, 15.459917], [3.51027, 0.013292, 16.287407], [5.267166, 1.562686, 17.007361], [-0.003617, 3.143068, 17.817278], [3.510101, 5.50916, 0.821207], [5.266997, 7.058555, 1.541161], [5.267063, 4.745549, 2.368651], [3.510058, 6.315664, 3.222953], [5.266963, 0.016546, 3.764853], [3.509925, 1.596292, 12.976732], [3.509883, 7.059585, 11.879602], [5.266824, 0.759025, 11.351225], [5.266856, 6.25049, 10.498071], [3.510091, 0.018131, 9.653115], [3.510183, 5.500197, 8.914284], [5.267176, 7.053715, 8.175454], [3.510411, 0.821356, 7.330497], [3.510443, 6.312821, 6.477343], [5.267384, 0.012261, 5.948966], [5.267342, 5.475554, 4.851836], [5.267203, 3.126752, 14.063715], [-0.003491, 4.68473, 14.605615], [5.267104, 6.254845, 15.459917], [5.26717, 3.94184, 16.287407], [-0.003534, 5.491234, 17.007361], [1.753283, -0.78548, 17.817278], [5.267001, 1.580612, 0.821207], [-0.003703, 3.130007, 1.541161], [-0.003637, 0.817001, 2.368651], [5.266958, 2.387116, 3.222953], [-0.003737, 3.945094, 3.764853], [5.266825, 5.52484, 12.976732], [5.266783, 3.131037, 11.879602], [-0.003876, 4.687573, 11.351225], [-0.003844, 2.321942, 10.498071], [5.266991, 3.946679, 9.653115], [5.267083, 1.571649, 8.914284], [-0.003524, 3.125167, 8.175454], [5.267311, 4.749904, 7.330497], [5.267343, 2.384273, 6.477343], [-0.003316, 3.940809, 5.948966], [-0.003358, 1.547006, 4.851836], [-0.003497, 7.0553, 14.063715], [1.753409, 0.756182, 14.605615], [-0.003596, 2.326297, 15.459917], [-0.00353, 0.013292, 16.287407], [1.753366, 1.562686, 17.007361], [3.510183, 3.143068, 17.817278], [-0.003699, 5.50916, 0.821207], [1.753197, 7.058555, 1.541161], [1.753263, 4.745549, 2.368651], [-0.003742, 6.315664, 3.222953], [1.753163, 0.016546, 3.764853], [-0.003875, 1.596292, 12.976732], [-0.003917, 7.059585, 11.879602], [1.753024, 0.759025, 11.351225], [1.753056, 6.25049, 10.498071], [-0.003709, 0.018131, 9.653115], [-0.003617, 5.500197, 8.914284], [1.753376, 7.053715, 8.175454], [-0.003389, 0.821356, 7.330497], [-0.003357, 6.312821, 6.477343], [1.753584, 0.012261, 5.948966], [1.753542, 5.475554, 4.851836]]}}, {"cell": "Σ5(210) tilt boundary with one Tc", "site": "in place of one Co, 0.0 Å from site 3, 12 neighbours at 2.61–2.66 Å and the next at 3.44, +1.2 µB", "energy_from_the_grain_eV": -0.428, "dft_version": "0.2.0", "k_mesh": [5, 4, 2], "energy_eV": -451843.93494708056, "stress_GPa": [[0.8909, 0.0033, 0.0189], [0.0033, 2.5321, -0.0053], [0.0189, -0.0053, -1.099]], "total_site_moment_bohr_magnetons": 170.97, "start_made_by": "relaxation in the learned potential PET-OMat", "start_angstrom": {"symbols": ["Co", "Co", "Co", "Co", "Co", "Co", "Co", "Co", "Co", "Co", "Co", "Co", "Co", "Co", "Co", "Co", "Co", "Co", "Co", "Co", "Co", "Co", "Co", "Co", "Co", "Co", "Co", "Co", "Co", "Co", "Co", "Co", "Co", "Co", "Co", "Co", "Co", "Co", "Co", "Co", "Co", "Co", "Co", "Co", "Co", "Co", "Co", "Co", "Co", "Co", "Co", "Co", "Co", "Co", "Co", "Co", "Co", "Co", "Co", "Co", "Co", "Co", "Co", "Co", "Co", "Co", "Co", "Co", "Co", "Co", "Co", "Co", "Co", "Co", "Co", "Co", "Co", "Tc", "Co", "Co", "Co", "Co", "Co", "Co", "Co", "Co", "Co", "Co"], "cell": [[7.0276, 0.0, 0.0], [0.0, 7.857096, 0.0], [-1.7569, -0.78571, 17.805987]], "positions": [[1.788508, 3.136955, 14.077761], [3.509987, 4.698431, 14.654518], [1.748368, 6.248478, 15.46684], [1.747159, 3.938105, 16.304511], [3.509698, 5.487416, 17.025508], [5.26855, -0.789631, 17.827832], [1.752848, 1.579201, 0.834629], [3.510196, 3.129733, 1.556762], [3.509685, 0.816714, 2.376912], [1.75323, 2.388547, 3.232725], [3.509381, 3.949374, 3.77254], [1.777604, 5.520662, 12.981619], [1.790115, 3.143732, 11.876502], [3.509335, 4.705792, 11.310941], [3.509985, 2.325829, 10.469919], [1.747451, 3.949486, 9.64842], [1.751796, 1.580406, 8.899689], [3.510331, 3.134473, 8.168252], [1.753489, 4.7586, 7.331275], [1.754072, 2.39422, 6.465872], [3.510901, 3.953401, 5.951257], [3.510315, 1.549566, 4.85344], [3.511302, 7.056007, 14.072689], [5.250681, 0.754896, 14.657732], [3.509487, 2.325341, 15.499931], [3.509277, 0.002109, 16.310194], [5.268526, 1.561903, 17.031988], [-0.004021, 3.142177, 17.838406], [3.509468, 5.508837, 0.834851], [5.266561, 7.059278, 1.551787], [5.266666, 4.748081, 2.381365], [3.509214, 6.318539, 3.232622], [5.267106, 0.018982, 3.77172], [3.512467, 1.578841, 12.981282], [3.510843, 7.063061, 11.880863], [5.251213, 0.762676, 11.308043], [5.272778, 6.24865, 10.502595], [3.510068, 0.014461, 9.642111], [3.510456, 5.505317, 8.908297], [5.270346, 7.057944, 8.17831], [3.510529, 0.829806, 7.326773], [3.510377, 6.322912, 6.477733], [5.269257, 0.018367, 5.953843], [5.268674, 5.482248, 4.857019], [5.231349, 3.136399, 14.078189], [-0.004041, 4.666539, 14.574777], [5.271578, 6.24804, 15.468161], [5.272582, 3.937845, 16.304303], [-0.003606, 5.485444, 17.012479], [1.750945, -0.789777, 17.827901], [5.266658, 1.57937, 0.836253], [-0.004482, 3.12983, 1.556199], [-0.00351, 0.817071, 2.377358], [5.26626, 2.389596, 3.235017], [-0.003239, 3.948108, 3.771551], [5.242522, 5.519574, 12.982057], [5.230742, 3.145057, 11.876002], [-0.003616, 4.672375, 11.395353], [-0.00335, 2.335299, 10.483008], [5.273327, 3.94908, 9.647874], [5.269103, 1.580613, 8.898878], [-0.003247, 3.132033, 8.164074], [5.267787, 4.758431, 7.33103], [5.266253, 2.394269, 6.465536], [-0.002711, 3.953383, 5.950593], [-0.002811, 1.550638, 4.85426], [-0.004448, 7.054397, 14.070622], [1.769549, 0.754936, 14.654027], [-0.003658, 2.332687, 15.487082], [-0.003527, 0.01185, 16.297035], [1.751318, 1.562103, 17.031865], [3.509714, 3.143565, 17.836688], [-0.003762, 5.508856, 0.834399], [1.752789, 7.056266, 1.548703], [1.753076, 4.746739, 2.380723], [-0.00347, 6.318254, 3.231525], [1.753007, 0.018432, 3.771138], [-0.006154, 1.62913, 12.981156], [-0.003739, 7.060633, 11.883415], [1.76834, 0.762862, 11.310461], [1.747565, 6.249684, 10.502206], [-0.003346, 0.025051, 9.655036], [-0.003342, 5.5018, 8.921896], [1.750803, 7.058088, 8.178029], [-0.002959, 0.830228, 7.328362], [-0.003803, 6.319718, 6.483402], [1.752705, 0.018271, 5.953429], [1.752437, 5.482777, 4.858249]]}, "relaxed_by_dft_angstrom": {"symbols": ["Co", "Co", "Co", "Co", "Co", "Co", "Co", "Co", "Co", "Co", "Co", "Co", "Co", "Co", "Co", "Co", "Co", "Co", "Co", "Co", "Co", "Co", "Co", "Co", "Co", "Co", "Co", "Co", "Co", "Co", "Co", "Co", "Co", "Co", "Co", "Co", "Co", "Co", "Co", "Co", "Co", "Co", "Co", "Co", "Co", "Co", "Co", "Co", "Co", "Co", "Co", "Co", "Co", "Co", "Co", "Co", "Co", "Co", "Co", "Co", "Co", "Co", "Co", "Co", "Co", "Co", "Co", "Co", "Co", "Co", "Co", "Co", "Co", "Co", "Co", "Co", "Co", "Tc", "Co", "Co", "Co", "Co", "Co", "Co", "Co", "Co", "Co", "Co"], "cell": [[7.0276, 0.0, 0.0], [0.0, 7.857096, 0.0], [-1.7569, -0.78571, 17.805987]], "positions": [[1.807908, 3.140061, 14.079227], [3.510359, 4.702601, 14.662075], [1.748436, 6.248698, 15.477286], [1.749131, 3.937138, 16.314238], [3.510166, 5.481811, 17.029812], [5.269848, -0.792279, 17.836332], [1.753459, 1.579232, 0.839165], [3.509841, 3.132809, 1.561484], [3.510258, 0.82127, 2.384319], [1.753853, 2.392823, 3.238926], [3.508484, 3.951702, 3.770715], [1.777523, 5.520322, 12.983014], [1.804126, 3.146033, 11.879973], [3.509693, 4.709332, 11.305819], [3.5102, 2.331008, 10.449984], [1.749145, 3.946027, 9.64138], [1.751995, 1.581244, 8.881284], [3.510015, 3.134027, 8.156603], [1.752211, 4.75747, 7.326877], [1.753288, 2.395644, 6.45423], [3.510011, 3.954018, 5.945954], [3.5096, 1.549036, 4.850991], [3.510996, 7.056165, 14.076638], [5.233583, 0.749733, 14.696131], [3.510171, 2.329766, 15.521558], [3.510115, -0.00152, 16.327211], [5.269155, 1.562469, 17.047213], [-0.003646, 3.143724, 17.846871], [3.509362, 5.511519, 0.840363], [5.266626, 7.059548, 1.554376], [5.266704, 4.753935, 2.390661], [3.508523, 6.322799, 3.244124], [5.268081, 0.020402, 3.769], [3.51126, 1.562787, 12.981683], [3.510207, 7.065793, 11.880319], [5.23443, 0.758719, 11.26431], [5.271046, 6.248838, 10.49255], [3.509943, 0.01017, 9.625993], [3.510006, 5.499119, 8.904771], [5.269123, 7.053255, 8.168161], [3.509759, 0.828336, 7.317357], [3.510559, 6.320526, 6.468085], [5.268209, 0.019489, 5.949016], [5.269585, 5.481691, 4.856456], [5.212803, 3.140303, 14.079687], [-0.003356, 4.660778, 14.585359], [5.272171, 6.248308, 15.476955], [5.271536, 3.937052, 16.314197], [-0.003314, 5.485646, 17.01777], [1.750404, -0.791891, 17.837176], [5.266772, 1.581711, 0.843109], [-0.003473, 3.132066, 1.561206], [-0.003938, 0.821964, 2.382701], [5.266193, 2.393677, 3.244525], [-0.002268, 3.95018, 3.76896], [5.242976, 5.519958, 12.981641], [5.215473, 3.146505, 11.880184], [-0.003289, 4.668885, 11.378151], [-0.004242, 2.341254, 10.45876], [5.270812, 3.94615, 9.641574], [5.268075, 1.581391, 8.880094], [-0.003686, 3.133351, 8.156321], [5.268051, 4.75731, 7.326195], [5.266873, 2.395587, 6.453495], [-0.003789, 3.95326, 5.945383], [-0.003223, 1.551875, 4.851041], [-0.003855, 7.050132, 14.074691], [1.7875, 0.749251, 14.695108], [-0.003166, 2.340234, 15.506794], [-0.003218, 0.009134, 16.30509], [1.751416, 1.562435, 17.047493], [3.510322, 3.145382, 17.848326], [-0.003034, 5.511655, 0.839601], [1.753506, 7.058067, 1.553132], [1.75322, 4.753203, 2.388615], [-0.00251, 6.322659, 3.240024], [1.751721, 0.022056, 3.769181], [-0.004025, 1.620533, 12.983169], [-0.004101, 7.057898, 11.879195], [1.785618, 0.75897, 11.265955], [1.749076, 6.249193, 10.493022], [-0.00404, 0.020305, 9.645586], [-0.00381, 5.501305, 8.917405], [1.751087, 7.053488, 8.168605], [-0.00353, 0.826481, 7.320364], [-0.003756, 6.319615, 6.472935], [1.751934, 0.018713, 5.94882], [1.750602, 5.482147, 4.858047]]}}, {"cell": "Σ5(210) tilt boundary with one Tc", "site": "in place of one Co, 0.3 Å from site 2, 12 neighbours at 2.47–2.99 Å and the next at 3.20, +1.2 µB", "energy_from_the_grain_eV": -0.364, "dft_version": "0.2.0", "k_mesh": [5, 4, 2], "energy_eV": -451843.88071489474, "stress_GPa": [[0.7349, 0.0027, 0.0214], [0.0027, 2.2818, 0.3979], [0.0214, 0.3979, -0.693]], "total_site_moment_bohr_magnetons": 171.1, "start_made_by": "relaxation in the learned potential PET-OMat", "start_angstrom": {"symbols": ["Co", "Co", "Co", "Co", "Co", "Co", "Co", "Co", "Co", "Co", "Co", "Co", "Co", "Co", "Co", "Co", "Co", "Co", "Co", "Co", "Co", "Co", "Co", "Tc", "Co", "Co", "Co", "Co", "Co", "Co", "Co", "Co", "Co", "Co", "Co", "Co", "Co", "Co", "Co", "Co", "Co", "Co", "Co", "Co", "Co", "Co", "Co", "Co", "Co", "Co", "Co", "Co", "Co", "Co", "Co", "Co", "Co", "Co", "Co", "Co", "Co", "Co", "Co", "Co", "Co", "Co", "Co", "Co", "Co", "Co", "Co", "Co", "Co", "Co", "Co", "Co", "Co", "Co", "Co", "Co", "Co", "Co", "Co", "Co", "Co", "Co", "Co", "Co"], "cell": [[7.0276, 0.0, 0.0], [0.0, 7.857096, 0.0], [-1.7569, -0.78571, 17.805987]], "positions": [[1.752649, 3.141826, 14.070922], [3.508685, 4.670659, 14.624533], [1.752965, 6.219476, 15.523265], [1.753234, 3.912417, 16.309872], [3.519442, 5.46849, 17.025683], [5.266648, -0.803392, 17.82493], [1.751164, 1.563748, 0.827435], [3.509461, 3.114865, 1.554452], [3.508982, 0.805236, 2.380436], [1.751677, 2.376394, 3.228461], [3.510338, 3.935666, 3.774592], [1.753198, 5.488975, 12.975873], [1.75352, 3.171115, 11.868966], [3.527188, 4.715177, 11.355035], [3.515003, 2.348113, 10.496351], [1.753435, 3.972129, 9.650825], [1.753535, 1.599274, 8.905572], [3.512114, 3.149996, 8.178494], [1.753098, 4.77369, 7.334199], [1.753058, 2.407838, 6.469986], [3.513494, 3.961674, 5.956909], [3.513247, 1.553257, 4.857127], [3.427566, 7.003718, 14.070955], [5.266861, 0.706605, 14.432198], [3.511864, 2.322744, 15.468202], [3.509666, -0.011238, 16.293368], [5.266747, 1.540423, 17.001604], [-0.005124, 3.119953, 17.830379], [3.509577, 5.492649, 0.833963], [5.267971, 7.044521, 1.551877], [5.266339, 4.732658, 2.379284], [3.509099, 6.305765, 3.227695], [5.266738, 0.007976, 3.773095], [3.421945, 1.617543, 12.958381], [3.500639, 7.094192, 11.893479], [5.266583, 0.785056, 11.406358], [5.267202, 6.285142, 10.504733], [3.51856, 0.041942, 9.656987], [3.512719, 5.525584, 8.919517], [5.267688, 7.075906, 8.177157], [3.511633, 0.844321, 7.336322], [3.510311, 6.333774, 6.480686], [5.267483, 0.032008, 5.955346], [5.266645, 5.481565, 4.858107], [5.267263, 3.16207, 14.067929], [-0.002699, 4.67068, 14.62588], [5.266712, 6.23087, 15.462957], [5.266643, 3.918934, 16.307243], [-0.013405, 5.468586, 17.026125], [1.752836, -0.801691, 17.8349], [5.268365, 1.563279, 0.827371], [-0.003747, 3.11053, 1.542794], [-0.002875, 0.802947, 2.377239], [5.267856, 2.376773, 3.224637], [-0.004173, 3.935015, 3.771087], [5.26683, 5.570918, 12.989826], [5.267095, 3.140472, 11.891687], [-0.021724, 4.71509, 11.355626], [-0.008352, 2.348401, 10.495967], [5.267467, 3.973027, 9.661336], [5.26738, 1.595289, 8.922316], [-0.004762, 3.149966, 8.177496], [5.268242, 4.772717, 7.337705], [5.267399, 2.403614, 6.484255], [-0.005274, 3.961508, 5.954208], [-0.00561, 1.551611, 4.857168], [0.078746, 7.002883, 14.07121], [1.752753, 0.759386, 14.665494], [-0.005592, 2.322662, 15.468791], [-0.003894, -0.011318, 16.293778], [1.753249, 1.543791, 17.026606], [3.510942, 3.11982, 17.830712], [-0.003944, 5.490604, 0.836718], [1.751298, 7.045215, 1.553022], [1.753432, 4.731874, 2.378848], [-0.003344, 6.305931, 3.233277], [1.753443, 0.008143, 3.777017], [0.08447, 1.618404, 12.957927], [0.006171, 7.095139, 11.893673], [1.752999, 0.780719, 11.288982], [1.752888, 6.268434, 10.507291], [-0.011444, 0.042208, 9.65693], [-0.005629, 5.525567, 8.919326], [1.75361, 7.076777, 8.185869], [-0.003989, 0.843876, 7.336277], [-0.003687, 6.33381, 6.478637], [1.7545, 0.032018, 5.960143], [1.754563, 5.479452, 4.85828]]}, "relaxed_by_dft_angstrom": {"symbols": ["Co", "Co", "Co", "Co", "Co", "Co", "Co", "Co", "Co", "Co", "Co", "Co", "Co", "Co", "Co", "Co", "Co", "Co", "Co", "Co", "Co", "Co", "Co", "Tc", "Co", "Co", "Co", "Co", "Co", "Co", "Co", "Co", "Co", "Co", "Co", "Co", "Co", "Co", "Co", "Co", "Co", "Co", "Co", "Co", "Co", "Co", "Co", "Co", "Co", "Co", "Co", "Co", "Co", "Co", "Co", "Co", "Co", "Co", "Co", "Co", "Co", "Co", "Co", "Co", "Co", "Co", "Co", "Co", "Co", "Co", "Co", "Co", "Co", "Co", "Co", "Co", "Co", "Co", "Co", "Co", "Co", "Co", "Co", "Co", "Co", "Co", "Co", "Co"], "cell": [[7.0276, 0.0, 0.0], [0.0, 7.857096, 0.0], [-1.7569, -0.78571, 17.805987]], "positions": [[1.753882, 3.130316, 14.07626], [3.49495, 4.652218, 14.649142], [1.753535, 6.192676, 15.585623], [1.753482, 3.885038, 16.32734], [3.528576, 5.451222, 17.040469], [5.267272, -0.815071, 17.835045], [1.753485, 1.557302, 0.836775], [3.51029, 3.108868, 1.557662], [3.509564, 0.807329, 2.394692], [1.749088, 2.373961, 3.235761], [3.509785, 3.930724, 3.773022], [1.753883, 5.466497, 12.956076], [1.753394, 3.213667, 11.861168], [3.54076, 4.744882, 11.342347], [3.505652, 2.366973, 10.484066], [1.752675, 3.98765, 9.639106], [1.75312, 1.606732, 8.896816], [3.511549, 3.156901, 8.168425], [1.752654, 4.781068, 7.322722], [1.75305, 2.410907, 6.462317], [3.51396, 3.966898, 5.951608], [3.510773, 1.552097, 4.856028], [3.34771, 6.966067, 14.076222], [5.268233, 0.649056, 14.318123], [3.51563, 2.306501, 15.4865], [3.520086, -0.029173, 16.302151], [5.267401, 1.52172, 17.011117], [-0.004701, 3.108753, 17.842829], [3.510214, 5.486972, 0.837085], [5.268553, 7.038265, 1.559538], [5.265971, 4.730448, 2.38972], [3.509196, 6.306122, 3.246792], [5.268207, 0.005334, 3.77396], [3.39151, 1.663545, 12.922038], [3.540185, 7.137532, 11.907238], [5.266365, 0.823715, 11.331292], [5.266918, 6.296403, 10.485529], [3.513573, 0.046771, 9.645837], [3.508107, 5.531426, 8.914349], [5.267051, 7.080852, 8.170913], [3.510821, 0.848997, 7.331237], [3.511417, 6.338, 6.472285], [5.267581, 0.037632, 5.952827], [5.267008, 5.479116, 4.857033], [5.267007, 3.176931, 14.07765], [0.012125, 4.651998, 14.649711], [5.267338, 6.188993, 15.455698], [5.26714, 3.902936, 16.324566], [-0.021725, 5.451436, 17.041544], [1.75326, -0.803619, 17.854761], [5.266841, 1.5571, 0.836694], [-0.003798, 3.103966, 1.546623], [-0.003099, 0.796853, 2.379652], [5.270984, 2.374292, 3.235031], [-0.003602, 3.931089, 3.771681], [5.266488, 5.58634, 13.006204], [5.266483, 3.154284, 11.900563], [-0.034487, 4.745064, 11.344525], [0.000361, 2.366786, 10.484402], [5.267245, 3.975194, 9.655392], [5.266841, 1.604494, 8.912044], [-0.005237, 3.156798, 8.168674], [5.267566, 4.779519, 7.334446], [5.267118, 2.408913, 6.471366], [-0.007639, 3.966846, 5.950861], [-0.004511, 1.551765, 4.856401], [0.159687, 6.965131, 14.076298], [1.753224, 0.765227, 14.683587], [-0.008689, 2.306863, 15.486159], [-0.013164, -0.029196, 16.302287], [1.753241, 1.523865, 17.035395], [3.511448, 3.108731, 17.843108], [-0.003699, 5.481378, 0.847548], [1.751716, 7.039339, 1.561504], [1.754189, 4.729774, 2.388347], [-0.003034, 6.303305, 3.244679], [1.751911, 0.005702, 3.778766], [0.114694, 1.665182, 12.921818], [-0.034851, 7.138167, 11.908008], [1.75306, 0.786374, 11.267977], [1.752708, 6.288337, 10.522252], [-0.007481, 0.046633, 9.646803], [-0.001862, 5.531652, 8.915012], [1.752985, 7.079088, 8.182844], [-0.004512, 0.849409, 7.332325], [-0.004812, 6.338651, 6.471977], [1.752697, 0.03483, 5.958871], [1.753289, 5.476102, 4.857034]]}}, {"cell": "Σ5(210) tilt boundary with one Tc", "site": "in place of one Co, 0.1 Å from site 4, 12 neighbours at 2.46–2.59 Å and the next at 3.33, +0.7 µB", "energy_from_the_grain_eV": -0.038, "dft_version": "0.2.0", "k_mesh": [5, 4, 2], "energy_eV": -451843.55268833356, "stress_GPa": [[0.6412, -0.0001, 0.0199], [-0.0001, 2.3043, 0.0268], [0.0199, 0.0268, -0.796]], "total_site_moment_bohr_magnetons": 170.29, "start_made_by": "relaxation in the learned potential PET-OMat", "start_angstrom": {"symbols": ["Co", "Co", "Tc", "Co", "Co", "Co", "Co", "Co", "Co", "Co", "Co", "Co", "Co", "Co", "Co", "Co", "Co", "Co", "Co", "Co", "Co", "Co", "Co", "Co", "Co", "Co", "Co", "Co", "Co", "Co", "Co", "Co", "Co", "Co", "Co", "Co", "Co", "Co", "Co", "Co", "Co", "Co", "Co", "Co", "Co", "Co", "Co", "Co", "Co", "Co", "Co", "Co", "Co", "Co", "Co", "Co", "Co", "Co", "Co", "Co", "Co", "Co", "Co", "Co", "Co", "Co", "Co", "Co", "Co", "Co", "Co", "Co", "Co", "Co", "Co", "Co", "Co", "Co", "Co", "Co", "Co", "Co", "Co", "Co", "Co", "Co", "Co", "Co"], "cell": [[7.0276, 0.0, 0.0], [0.0, 7.857096, 0.0], [-1.7569, -0.78571, 17.805987]], "positions": [[1.751517, 3.184719, 14.067243], [3.553609, 4.679351, 14.580086], [1.753536, 6.265379, 15.426724], [1.753506, 3.919999, 16.317616], [3.527432, 5.477089, 17.04198], [5.266579, -0.788801, 17.836532], [1.751838, 1.571332, 0.835313], [3.509591, 3.121711, 1.548675], [3.51024, 0.814931, 2.386249], [1.752213, 2.385116, 3.236025], [3.510116, 3.940999, 3.773795], [1.751681, 5.533465, 12.936186], [1.752769, 3.125283, 11.882237], [3.509262, 4.689636, 11.353445], [3.51306, 2.324079, 10.502466], [1.754054, 3.949936, 9.66012], [1.753808, 1.577814, 8.918921], [3.50991, 3.131217, 8.180948], [1.754158, 4.757465, 7.336498], [1.75348, 2.393233, 6.48142], [3.51119, 3.948115, 5.956986], [3.510787, 1.551014, 4.86247], [3.561783, 7.083299, 14.037325], [5.266404, 0.776789, 14.653087], [3.498579, 2.334821, 15.469449], [3.526442, 0.025746, 16.298427], [5.266878, 1.571676, 17.030084], [-0.005688, 3.132596, 17.830792], [3.509635, 5.504681, 0.83302], [5.267966, 7.055285, 1.558023], [5.26595, 4.740012, 2.379504], [3.509906, 6.313044, 3.232232], [5.266355, 0.01454, 3.778747], [3.515519, 1.610649, 12.981791], [3.506341, 7.058256, 11.866216], [5.266405, 0.75882, 11.358357], [5.266717, 6.253442, 10.494073], [3.511446, 0.025467, 9.651664], [3.51067, 5.506109, 8.913613], [5.267732, 7.060089, 8.177308], [3.510157, 0.829898, 7.334952], [3.509894, 6.321322, 6.478835], [5.268031, 0.021161, 5.958694], [5.265919, 5.477553, 4.859167], [5.268642, 3.09831, 14.068619], [-0.047924, 4.681276, 14.586548], [5.26589, 6.259551, 15.478176], [5.26632, 3.934763, 16.292337], [-0.021529, 5.477064, 17.041614], [1.752903, -0.790371, 17.848425], [5.267675, 1.571106, 0.835758], [-0.003868, 3.121887, 1.562188], [-0.003992, 0.812695, 2.385429], [5.267209, 2.385189, 3.2359], [-0.003892, 3.946286, 3.777151], [5.269043, 5.519033, 12.967309], [5.267883, 3.135548, 11.883206], [-0.003614, 4.689904, 11.349466], [-0.006518, 2.323225, 10.502415], [5.266735, 3.950712, 9.655335], [5.267267, 1.578279, 8.916481], [-0.002428, 3.131259, 8.182134], [5.266908, 4.757663, 7.335371], [5.267016, 2.392566, 6.482404], [-0.003161, 3.947981, 5.959155], [-0.003303, 1.551345, 4.860629], [-0.055453, 7.083514, 14.038069], [1.753438, 0.800331, 14.57105], [0.00739, 2.333754, 15.470858], [-0.020689, 0.024475, 16.298133], [1.753047, 1.542604, 17.015255], [3.511278, 3.131939, 17.830905], [-0.004057, 5.496368, 0.843746], [1.751518, 7.055185, 1.557162], [1.753818, 4.740463, 2.380117], [-0.004215, 6.31333, 3.237137], [1.753953, 0.014142, 3.777468], [-0.00913, 1.608419, 12.981851], [0.000427, 7.058115, 11.865995], [1.753102, 0.760391, 11.354639], [1.753576, 6.255352, 10.483817], [-0.004185, 0.025265, 9.651598], [-0.003519, 5.506056, 8.913273], [1.753611, 7.061851, 8.174938], [-0.002631, 0.830722, 7.334433], [-0.003135, 6.320642, 6.477877], [1.753853, 0.022175, 5.95683], [1.755226, 5.476753, 4.859707]]}, "relaxed_by_dft_angstrom": {"symbols": ["Co", "Co", "Tc", "Co", "Co", "Co", "Co", "Co", "Co", "Co", "Co", "Co", "Co", "Co", "Co", "Co", "Co", "Co", "Co", "Co", "Co", "Co", "Co", "Co", "Co", "Co", "Co", "Co", "Co", "Co", "Co", "Co", "Co", "Co", "Co", "Co", "Co", "Co", "Co", "Co", "Co", "Co", "Co", "Co", "Co", "Co", "Co", "Co", "Co", "Co", "Co", "Co", "Co", "Co", "Co", "Co", "Co", "Co", "Co", "Co", "Co", "Co", "Co", "Co", "Co", "Co", "Co", "Co", "Co", "Co", "Co", "Co", "Co", "Co", "Co", "Co", "Co", "Co", "Co", "Co", "Co", "Co", "Co", "Co", "Co", "Co", "Co", "Co"], "cell": [[7.0276, 0.0, 0.0], [0.0, 7.857096, 0.0], [-1.7569, -0.78571, 17.805987]], "positions": [[1.75262, 3.210034, 14.065612], [3.577468, 4.676206, 14.55983], [1.753673, 6.254167, 15.406495], [1.753568, 3.900364, 16.326616], [3.539147, 5.468424, 17.053754], [5.266717, -0.7843, 17.850883], [1.751044, 1.572886, 0.846899], [3.509867, 3.123249, 1.550642], [3.509974, 0.815702, 2.396113], [1.753996, 2.385476, 3.247034], [3.510635, 3.940133, 3.778234], [1.752138, 5.56606, 12.924558], [1.753388, 3.115606, 11.881461], [3.498922, 4.681921, 11.339077], [3.51559, 2.31716, 10.494336], [1.753533, 3.940334, 9.65768], [1.753236, 1.572912, 8.91467], [3.510138, 3.128237, 8.178873], [1.753736, 4.756722, 7.33635], [1.753892, 2.39319, 6.479453], [3.509276, 3.948622, 5.957595], [3.510886, 1.550573, 4.865064], [3.601767, 7.109921, 14.032313], [5.26687, 0.796739, 14.675092], [3.496443, 2.33645, 15.468753], [3.531476, 0.032593, 16.31229], [5.266835, 1.572946, 17.03791], [-0.006844, 3.131556, 17.836679], [3.509915, 5.504436, 0.834541], [5.268753, 7.057067, 1.562462], [5.264448, 4.740598, 2.38766], [3.510453, 6.31196, 3.237834], [5.26737, 0.012017, 3.782054], [3.515499, 1.614563, 12.980298], [3.487827, 7.055407, 11.860633], [5.266831, 0.750204, 11.366129], [5.267181, 6.252476, 10.499886], [3.513027, 0.018474, 9.644803], [3.514314, 5.502271, 8.908406], [5.267258, 7.057018, 8.175516], [3.509897, 0.828482, 7.332943], [3.509489, 6.320709, 6.473879], [5.266207, 0.021232, 5.958982], [5.266553, 5.476182, 4.861176], [5.267688, 3.093482, 14.059176], [-0.070665, 4.677132, 14.562257], [5.266569, 6.257424, 15.501134], [5.266735, 3.925491, 16.29369], [-0.032703, 5.468424, 17.053052], [1.753202, -0.788649, 17.867392], [5.268888, 1.573078, 0.846884], [-0.003591, 3.122344, 1.56738], [-0.003833, 0.816276, 2.398267], [5.265835, 2.385326, 3.24594], [-0.004691, 3.943797, 3.779933], [5.267786, 5.52657, 12.940437], [5.266995, 3.140946, 11.878137], [0.007547, 4.681918, 11.338664], [-0.008882, 2.317384, 10.494575], [5.26689, 3.94837, 9.649401], [5.267323, 1.572383, 8.912457], [-0.003249, 3.128041, 8.179681], [5.267021, 4.755235, 7.331096], [5.266958, 2.392628, 6.479804], [-0.002253, 3.947806, 5.959817], [-0.004356, 1.551781, 4.864127], [-0.095716, 7.109876, 14.032736], [1.753041, 0.813935, 14.5503], [0.009887, 2.336237, 15.468409], [-0.025523, 0.032465, 16.312505], [1.753225, 1.536424, 17.025047], [3.513087, 3.131658, 17.837369], [-0.003682, 5.497262, 0.848892], [1.751114, 7.056513, 1.561281], [1.755433, 4.740162, 2.387892], [-0.00424, 6.313781, 3.24282], [1.752567, 0.010699, 3.779792], [-0.009037, 1.613615, 12.979571], [0.018958, 7.055528, 11.860722], [1.75341, 0.764578, 11.345805], [1.753243, 6.248623, 10.45804], [-0.006479, 0.018742, 9.645379], [-0.007555, 5.501791, 8.908529], [1.753356, 7.061239, 8.16793], [-0.003096, 0.827774, 7.3319], [-0.00265, 6.321059, 6.473693], [1.754373, 0.024129, 5.954955], [1.753915, 5.475201, 4.859871]]}}, {"cell": "clean Σ5(310) tilt boundary", "dft_version": "0.2.0", "k_mesh": [5, 4, 2], "energy_eV": -492618.604804432, "stress_GPa": [[0.0488, 0.0481, -0.0132], [0.0481, 1.1617, 0.0395], [-0.0132, 0.0395, 0.5342]], "total_site_moment_bohr_magnetons": 187.54, "start_made_by": "relaxation in the learned potential PET-OMat", "start_angstrom": {"symbols": ["Co", "Co", "Co", "Co", "Co", "Co", "Co", "Co", "Co", "Co", "Co", "Co", "Co", "Co", "Co", "Co", "Co", "Co", "Co", "Co", "Co", "Co", "Co", "Co", "Co", "Co", "Co", "Co", "Co", "Co", "Co", "Co", "Co", "Co", "Co", "Co", "Co", "Co", "Co", "Co", "Co", "Co", "Co", "Co", "Co", "Co", "Co", "Co", "Co", "Co", "Co", "Co", "Co", "Co", "Co", "Co", "Co", "Co", "Co", "Co", "Co", "Co", "Co", "Co", "Co", "Co", "Co", "Co", "Co", "Co", "Co", "Co", "Co", "Co", "Co", "Co", "Co", "Co", "Co", "Co", "Co", "Co", "Co", "Co", "Co", "Co", "Co", "Co", "Co", "Co", "Co", "Co", "Co", "Co", "Co", "Co"], "cell": [[3.5138, 5.555806, 0.0], [-7.0276, 5.555806, 0.0], [0.0, 1.111161, 18.178242]], "positions": [[-2.636704, 10.810594, 14.196378], [-0.879789, 6.961, 14.578898], [-2.636742, 8.63243, 15.111154], [-4.393464, 4.709042, 15.663759], [-6.150515, 6.427801, 16.287619], [-0.879741, 8.071929, 16.793511], [-2.636578, 9.732866, 17.362056], [-4.393451, 5.840292, 17.896879], [-2.637217, 6.413641, 0.308053], [-0.88029, 8.076872, 0.842876], [-2.637127, 9.737809, 1.411421], [-0.880153, 5.826131, 1.917313], [-2.637203, 7.544891, 2.541173], [-0.880126, 9.177308, 3.093778], [-6.150879, 5.292933, 3.626034], [-0.880163, 6.999144, 4.008554], [-2.636998, 7.456499, 13.091003], [-0.879883, 9.191153, 13.092301], [-2.636728, 10.813626, 11.986656], [-0.880039, 6.962441, 11.600728], [-2.63668, 8.631593, 11.071899], [-4.393859, 4.705992, 10.527777], [-2.637061, 6.431985, 9.886999], [-0.880114, 8.075699, 9.394376], [-2.636754, 9.734039, 8.810556], [-4.393606, 5.821948, 8.317933], [-2.636809, 7.547941, 7.677155], [-0.880188, 9.178145, 7.133033], [-6.150629, 5.291491, 6.604204], [-0.88014, 6.996112, 6.218275], [-2.636985, 8.618585, 5.112631], [-4.39367, 4.797433, 5.113929], [0.877096, 5.254789, 14.196378], [-4.393589, 6.961, 14.578898], [0.877058, 3.076624, 15.111154], [-4.393464, 10.264847, 15.663759], [0.877085, 6.427801, 16.287619], [-4.393541, 8.071929, 16.793511], [0.877222, 4.177061, 17.362056], [2.634149, 5.840292, 17.896879], [-6.151017, 6.413641, 0.308053], [-4.39409, 8.076872, 0.842876], [0.876673, 4.182003, 1.411421], [-4.393953, 5.826131, 1.917313], [0.876597, 1.989085, 2.541173], [-4.393926, 9.177308, 3.093778], [0.876721, 5.292933, 3.626034], [-4.393963, 6.999144, 4.008554], [-6.150798, 7.456499, 13.091003], [-4.393683, 9.191153, 13.092301], [0.877072, 5.257821, 11.986656], [-4.393839, 6.962441, 11.600728], [0.87712, 3.075787, 11.071899], [-4.393859, 10.261798, 10.527777], [-6.150861, 6.431985, 9.886999], [-4.393914, 8.075699, 9.394376], [0.877046, 4.178233, 8.810556], [2.633994, 5.821948, 8.317933], [0.876991, 1.992135, 7.677155], [-4.393988, 9.178145, 7.133033], [0.876971, 5.291491, 6.604204], [-4.39394, 6.996112, 6.218275], [0.876815, 3.062779, 5.112631], [2.63393, 4.797433, 5.113929], [-2.636704, 5.254789, 14.196378], [2.634011, 6.961, 14.578898], [-2.636742, 3.076624, 15.111154], [-0.879664, 4.709042, 15.663759], [-2.636715, 6.427801, 16.287619], [-0.879741, 2.516124, 16.793511], [-2.636578, 4.177061, 17.362056], [-0.879651, 5.840292, 17.896879], [0.876583, 6.413641, 0.308053], [-0.88029, 2.521066, 0.842876], [-2.637127, 4.182003, 1.411421], [2.633647, 5.826131, 1.917313], [0.876597, 7.544891, 2.541173], [-0.880126, 3.621503, 3.093778], [-2.637079, 5.292933, 3.626034], [-0.880163, 1.443338, 4.008554], [0.876802, 7.456499, 13.091003], [-0.879883, 3.635347, 13.092301], [-2.636728, 5.257821, 11.986656], [2.633761, 6.962441, 11.600728], [-2.63668, 3.075787, 11.071899], [-0.880059, 4.705992, 10.527777], [0.876739, 6.431985, 9.886999], [-0.880114, 2.519893, 9.394376], [-2.636754, 4.178233, 8.810556], [-0.879806, 5.821948, 8.317933], [0.876991, 7.547941, 7.677155], [-0.880188, 3.62234, 7.133033], [-2.636829, 5.291491, 6.604204], [-0.88014, 1.440306, 6.218275], [-2.636985, 3.062779, 5.112631], [-0.87987, 4.797433, 5.113929]]}, "relaxed_by_dft_angstrom": {"symbols": ["Co", "Co", "Co", "Co", "Co", "Co", "Co", "Co", "Co", "Co", "Co", "Co", "Co", "Co", "Co", "Co", "Co", "Co", "Co", "Co", "Co", "Co", "Co", "Co", "Co", "Co", "Co", "Co", "Co", "Co", "Co", "Co", "Co", "Co", "Co", "Co", "Co", "Co", "Co", "Co", "Co", "Co", "Co", "Co", "Co", "Co", "Co", "Co", "Co", "Co", "Co", "Co", "Co", "Co", "Co", "Co", "Co", "Co", "Co", "Co", "Co", "Co", "Co", "Co", "Co", "Co", "Co", "Co", "Co", "Co", "Co", "Co", "Co", "Co", "Co", "Co", "Co", "Co", "Co", "Co", "Co", "Co", "Co", "Co", "Co", "Co", "Co", "Co", "Co", "Co", "Co", "Co", "Co", "Co", "Co", "Co"], "cell": [[3.5138, 5.555806, 0.0], [-7.0276, 5.555806, 0.0], [0.0, 1.111161, 18.178242]], "positions": [[-2.636446, 10.809522, 14.195969], [-0.879503, 6.940236, 14.581838], [-2.636291, 8.62345, 15.123669], [-4.393398, 4.700156, 15.673595], [-6.150312, 6.422511, 16.290955], [-0.879608, 8.066246, 16.784538], [-2.636683, 9.733011, 17.356532], [-4.393758, 5.841734, 17.901857], [-2.63691, 6.412199, 0.303075], [-0.880185, 8.076727, 0.8484], [-2.63726, 9.743492, 1.420394], [-0.880355, 5.831422, 1.913977], [-2.63727, 7.553777, 2.531337], [-0.880577, 9.186288, 3.081263], [-6.151165, 5.313697, 3.623094], [-0.880422, 7.000217, 4.008963], [-2.636435, 7.434305, 13.09108], [-0.879287, 9.23445, 13.08801], [-2.636367, 10.818494, 11.985196], [-0.879501, 6.948737, 11.59576], [-2.636293, 8.628003, 11.05985], [-4.393476, 4.69969, 10.51775], [-2.636699, 6.430099, 9.886192], [-0.87992, 8.073597, 9.393431], [-2.636948, 9.736141, 8.811501], [-4.393969, 5.823833, 8.31874], [-2.637192, 7.554242, 7.687182], [-0.880575, 9.181736, 7.145081], [-6.151167, 5.305195, 6.609172], [-0.8805, 6.991244, 6.219736], [-2.637581, 8.575288, 5.116922], [-4.394232, 4.819628, 5.113852], [0.877354, 5.253716, 14.195969], [-4.393303, 6.940236, 14.581838], [0.877509, 3.067644, 15.123669], [-4.393398, 10.255962, 15.673595], [0.877288, 6.422511, 16.290955], [-4.393408, 8.066246, 16.784538], [0.877117, 4.177205, 17.356532], [2.633842, 5.841734, 17.901857], [-6.15071, 6.412199, 0.303075], [-4.393985, 8.076727, 0.8484], [0.87654, 4.187686, 1.420394], [-4.394155, 5.831422, 1.913977], [0.87653, 1.997971, 2.531337], [-4.394377, 9.186288, 3.081263], [0.876435, 5.313697, 3.623094], [-4.394222, 7.000217, 4.008963], [-6.150235, 7.434305, 13.09108], [-4.393087, 9.23445, 13.08801], [0.877433, 5.262688, 11.985196], [-4.393301, 6.948737, 11.59576], [0.877507, 3.072197, 11.05985], [-4.393476, 10.255496, 10.51775], [-6.150499, 6.430099, 9.886192], [-4.39372, 8.073597, 9.393431], [0.876852, 4.180335, 8.811501], [2.633631, 5.823833, 8.31874], [0.876608, 1.998436, 7.687182], [-4.394375, 9.181736, 7.145081], [0.876433, 5.305195, 6.609172], [-4.3943, 6.991244, 6.219736], [0.876219, 3.019482, 5.116922], [2.633368, 4.819628, 5.113852], [-2.636446, 5.253716, 14.195969], [2.634297, 6.940236, 14.581838], [-2.636291, 3.067644, 15.123669], [-0.879598, 4.700156, 15.673595], [-2.636512, 6.422511, 16.290955], [-0.879608, 2.51044, 16.784538], [-2.636683, 4.177205, 17.356532], [-0.879958, 5.841734, 17.901857], [0.87689, 6.412199, 0.303075], [-0.880185, 2.520921, 0.8484], [-2.63726, 4.187686, 1.420394], [2.633445, 5.831422, 1.913977], [0.87653, 7.553777, 2.531337], [-0.880577, 3.630482, 3.081263], [-2.637365, 5.313697, 3.623094], [-0.880422, 1.444411, 4.008963], [0.877365, 7.434305, 13.09108], [-0.879287, 3.678644, 13.08801], [-2.636367, 5.262688, 11.985196], [2.634299, 6.948737, 11.59576], [-2.636293, 3.072197, 11.05985], [-0.879676, 4.69969, 10.51775], [0.877101, 6.430099, 9.886192], [-0.87992, 2.517791, 9.393431], [-2.636948, 4.180335, 8.811501], [-0.880169, 5.823833, 8.31874], [0.876608, 7.554242, 7.687182], [-0.880575, 3.62593, 7.145081], [-2.637367, 5.305195, 6.609172], [-0.8805, 1.435438, 6.219736], [-2.637581, 3.019482, 5.116922], [-0.880432, 4.819628, 5.113852]]}}, {"cell": "Σ5(310) tilt boundary with one Tc", "site": "in place of one Co, 0.0 Å from site 2, 14 neighbours at 2.57–2.79 Å and the next at 3.49, +1.3 µB", "energy_from_the_grain_eV": -0.774, "dft_version": "0.2.0", "k_mesh": [5, 4, 2], "energy_eV": -492896.47289647674, "stress_GPa": [[-0.5117, 0.0329, 0.0058], [0.0329, 0.511, -0.0067], [0.0058, -0.0067, -0.1076]], "total_site_moment_bohr_magnetons": 186.79, "start_made_by": "relaxation in the learned potential PET-OMat", "start_angstrom": {"symbols": ["Co", "Co", "Co", "Co", "Co", "Co", "Co", "Co", "Co", "Co", "Co", "Co", "Co", "Co", "Co", "Co", "Co", "Co", "Co", "Co", "Co", "Co", "Co", "Co", "Co", "Co", "Co", "Co", "Co", "Co", "Co", "Co", "Co", "Co", "Co", "Co", "Co", "Co", "Co", "Co", "Co", "Co", "Co", "Co", "Co", "Co", "Co", "Co", "Co", "Co", "Co", "Co", "Co", "Co", "Co", "Co", "Co", "Co", "Co", "Co", "Co", "Co", "Co", "Co", "Co", "Co", "Co", "Co", "Co", "Co", "Co", "Co", "Co", "Co", "Co", "Co", "Co", "Co", "Co", "Co", "Co", "Tc", "Co", "Co", "Co", "Co", "Co", "Co", "Co", "Co", "Co", "Co", "Co", "Co", "Co", "Co"], "cell": [[3.5138, 5.555806, 0.0], [-7.0276, 5.555806, 0.0], [0.0, 1.111161, 18.178242]], "positions": [[-2.631846, 10.806213, 14.203425], [-0.885612, 6.924473, 14.581769], [-2.632045, 8.620355, 15.136487], [-4.400201, 4.70281, 15.698978], [-6.147243, 6.42471, 16.303356], [-0.880009, 8.063089, 16.792122], [-2.635663, 9.733502, 17.372693], [-4.393794, 5.845051, 17.917524], [-2.635881, 6.414895, 0.315754], [-0.879137, 8.078934, 0.857154], [-2.636545, 9.748169, 1.429689], [-0.878709, 5.834973, 1.921523], [-2.635878, 7.559478, 2.538406], [-0.879309, 9.191654, 3.08755], [-6.150769, 5.320156, 3.629398], [-0.879057, 7.005751, 4.013688], [-2.649138, 7.4408, 13.09559], [-0.873183, 9.220897, 13.093716], [-2.63068, 10.815448, 11.988655], [-0.88531, 6.934469, 11.604339], [-2.631152, 8.625963, 11.056741], [-4.400049, 4.70403, 10.502341], [-2.636714, 6.432117, 9.877968], [-0.879995, 8.072788, 9.395796], [-2.634516, 9.739765, 8.805582], [-4.393314, 5.829423, 8.312547], [-2.635628, 7.56014, 7.682956], [-0.877838, 9.186421, 7.145859], [-6.151324, 5.312417, 6.608253], [-0.875764, 6.996688, 6.222766], [-2.636476, 8.580996, 5.1202], [-4.393593, 4.826152, 5.117053], [0.905684, 5.266633, 14.208882], [-4.396058, 6.946569, 14.606962], [0.891452, 3.072752, 15.140342], [-4.381594, 10.261523, 15.695095], [0.876547, 6.423754, 16.302052], [-4.391586, 8.069848, 16.799133], [0.877613, 4.181656, 17.366042], [2.635269, 5.847055, 17.912695], [-6.150501, 6.417295, 0.311917], [-4.393943, 8.081536, 0.859446], [0.877887, 4.192032, 1.428349], [-4.394355, 5.83656, 1.92331], [0.876624, 2.00386, 2.538769], [-4.393206, 9.192071, 3.087572], [0.876232, 5.319396, 3.627775], [-4.392884, 7.006682, 4.012997], [-6.130038, 7.413378, 13.09483], [-4.399821, 9.236754, 13.094361], [0.907313, 5.275886, 11.981355], [-4.39559, 6.956859, 11.578834], [0.892146, 3.078724, 11.052919], [-4.38019, 10.262476, 10.506584], [-6.146559, 6.434804, 9.884278], [-4.390993, 8.0804, 9.388287], [0.878159, 4.18791, 8.81334], [2.63578, 5.831659, 8.318705], [0.876923, 2.006314, 7.689253], [-4.393593, 9.188885, 7.14433], [0.877608, 5.311793, 6.610352], [-4.394901, 6.998904, 6.221207], [0.877221, 3.025123, 5.118837], [2.632997, 4.827016, 5.116129], [-2.66682, 5.267585, 14.207026], [2.644149, 6.941135, 14.603769], [-2.651664, 3.067302, 15.13714], [-0.88236, 4.708489, 15.683817], [-2.6371, 6.421975, 16.308569], [-0.878922, 2.515763, 16.788593], [-2.637087, 4.178913, 17.366425], [-0.879955, 5.842532, 17.91199], [0.877956, 6.415503, 0.311211], [-0.879784, 2.52485, 0.856197], [-2.636607, 4.191322, 1.429002], [2.63429, 5.836272, 1.922297], [0.877068, 7.558612, 2.537347], [-0.879936, 3.635911, 3.08632], [-2.63647, 5.319782, 3.628675], [-0.880185, 1.450917, 4.013642], [0.872021, 7.414533, 13.095146], [-0.876265, 3.701368, 13.09141], [-2.665734, 5.277491, 11.982886], [2.64413, 6.951112, 11.582692], [-2.651604, 3.073058, 11.056322], [-0.881671, 4.709713, 10.518569], [0.876478, 6.433704, 9.885451], [-0.878705, 2.526539, 9.399764], [-2.636388, 4.185423, 8.81237], [-0.879514, 5.826729, 8.318158], [0.878937, 7.560631, 7.690089], [-0.879275, 3.63244, 7.147759], [-2.636611, 5.311787, 6.608157], [-0.879149, 1.442322, 6.222647], [-2.63632, 3.025107, 5.119903], [-0.879213, 4.825153, 5.117355]]}, "relaxed_by_dft_angstrom": {"symbols": ["Co", "Co", "Co", "Co", "Co", "Co", "Co", "Co", "Co", "Co", "Co", "Co", "Co", "Co", "Co", "Co", "Co", "Co", "Co", "Co", "Co", "Co", "Co", "Co", "Co", "Co", "Co", "Co", "Co", "Co", "Co", "Co", "Co", "Co", "Co", "Co", "Co", "Co", "Co", "Co", "Co", "Co", "Co", "Co", "Co", "Co", "Co", "Co", "Co", "Co", "Co", "Co", "Co", "Co", "Co", "Co", "Co", "Co", "Co", "Co", "Co", "Co", "Co", "Co", "Co", "Co", "Co", "Co", "Co", "Co", "Co", "Co", "Co", "Co", "Co", "Co", "Co", "Co", "Co", "Co", "Co", "Tc", "Co", "Co", "Co", "Co", "Co", "Co", "Co", "Co", "Co", "Co", "Co", "Co", "Co", "Co"], "cell": [[3.5138, 5.555806, 0.0], [-7.0276, 5.555806, 0.0], [0.0, 1.111161, 18.178242]], "positions": [[-2.622281, 10.797747, 14.204617], [-0.890204, 6.924608, 14.578111], [-2.63034, 8.619112, 15.145253], [-4.401059, 4.700537, 15.707736], [-6.145113, 6.423551, 16.308597], [-0.88115, 8.06199, 16.799234], [-2.634461, 9.733146, 17.379139], [-4.392978, 5.843733, 17.920455], [-2.635174, 6.414269, 0.320169], [-0.878098, 8.078337, 0.860157], [-2.636266, 9.748476, 1.432609], [-0.876995, 5.833741, 1.923744], [-2.634589, 7.558975, 2.540023], [-0.87917, 9.191681, 3.089949], [-6.149981, 5.319734, 3.631673], [-0.879047, 7.006014, 4.013748], [-2.660639, 7.455519, 13.095668], [-0.853484, 9.220916, 13.093454], [-2.62288, 10.806644, 11.986456], [-0.889609, 6.93153, 11.610461], [-2.6299, 8.623465, 11.047587], [-4.401606, 4.699708, 10.493233], [-2.638007, 6.431615, 9.87268], [-0.882092, 8.06944, 9.38854], [-2.634294, 9.737798, 8.79664], [-4.392189, 5.827636, 8.3083], [-2.634679, 7.557379, 7.675288], [-0.877341, 9.185826, 7.142014], [-6.151739, 5.311397, 6.605879], [-0.872038, 6.997273, 6.220697], [-2.635171, 8.581909, 5.119504], [-4.392173, 4.829328, 5.116852], [0.920512, 5.271129, 14.212373], [-4.398841, 6.958723, 14.616597], [0.894473, 3.074751, 15.144285], [-4.375845, 10.261326, 15.700982], [0.876778, 6.425303, 16.30418], [-4.390662, 8.070589, 16.811504], [0.876662, 4.180964, 17.365843], [2.635639, 5.847417, 17.914185], [-6.151798, 6.417393, 0.314818], [-4.393779, 8.081869, 0.862694], [0.877844, 4.190139, 1.429369], [-4.394779, 5.836118, 1.925683], [0.876536, 2.003286, 2.542484], [-4.393299, 9.192521, 3.088638], [0.875877, 5.316643, 3.627063], [-4.391056, 7.008637, 4.011881], [-6.123405, 7.402841, 13.095552], [-4.415822, 9.241692, 13.093398], [0.920528, 5.278346, 11.979094], [-4.3986, 6.966219, 11.569935], [0.893787, 3.07826, 11.048502], [-4.375554, 10.259291, 10.50005], [-6.145664, 6.431166, 9.878332], [-4.390304, 8.077449, 9.375823], [0.876197, 4.184681, 8.813743], [2.634627, 5.830202, 8.316046], [0.874198, 2.00512, 7.685287], [-4.393765, 9.188162, 7.140255], [0.878401, 5.308365, 6.611651], [-4.39854, 6.999848, 6.218462], [0.875663, 3.025393, 5.114761], [2.631873, 4.829019, 5.115554], [-2.689576, 5.283476, 14.206478], [2.652445, 6.942845, 14.606315], [-2.657849, 3.066045, 15.139815], [-0.885782, 4.714075, 15.682504], [-2.638696, 6.423764, 16.31411], [-0.878516, 2.517862, 16.78861], [-2.635472, 4.176854, 17.368371], [-0.879831, 5.840938, 17.912636], [0.87896, 6.414086, 0.312771], [-0.879532, 2.523829, 0.859018], [-2.636573, 4.191637, 1.430244], [2.633786, 5.835647, 1.923163], [0.876765, 7.558311, 2.53985], [-0.880007, 3.635046, 3.088], [-2.634926, 5.318309, 3.629849], [-0.881907, 1.450387, 4.012354], [0.878526, 7.401105, 13.096607], [-0.879166, 3.716601, 13.093175], [-2.689138, 5.291031, 11.984218], [2.651567, 6.949224, 11.582112], [-2.658336, 3.069597, 11.052548], [-0.88648, 4.713845, 10.516875], [0.875752, 6.432075, 9.883417], [-0.879082, 2.52543, 9.400232], [-2.63625, 4.182464, 8.810596], [-0.880107, 5.824439, 8.315895], [0.879309, 7.558455, 7.688515], [-0.881125, 3.631258, 7.145562], [-2.635762, 5.312961, 6.607434], [-0.881644, 1.442727, 6.220162], [-2.635632, 3.026184, 5.11817], [-0.877896, 4.826408, 5.118414]]}}, {"cell": "Σ5(310) tilt boundary with one Tc", "site": "in place of one Co, 0.1 Å from site 5, 12 neighbours at 2.41–2.89 Å and the next at 3.43, +0.9 µB", "energy_from_the_grain_eV": -0.216, "dft_version": "0.2.0", "k_mesh": [5, 4, 2], "energy_eV": -492895.90767529473, "stress_GPa": [[-0.8647, 0.0275, -0.0227], [0.0275, 0.532, 0.4292], [-0.0227, 0.4292, -0.444]], "total_site_moment_bohr_magnetons": 186.26, "start_made_by": "relaxation in the learned potential PET-OMat", "start_angstrom": {"symbols": ["Co", "Co", "Co", "Co", "Co", "Co", "Co", "Co", "Co", "Co", "Co", "Co", "Co", "Co", "Co", "Co", "Co", "Co", "Co", "Co", "Co", "Co", "Co", "Co", "Co", "Co", "Co", "Co", "Co", "Co", "Co", "Co", "Co", "Tc", "Co", "Co", "Co", "Co", "Co", "Co", "Co", "Co", "Co", "Co", "Co", "Co", "Co", "Co", "Co", "Co", "Co", "Co", "Co", "Co", "Co", "Co", "Co", "Co", "Co", "Co", "Co", "Co", "Co", "Co", "Co", "Co", "Co", "Co", "Co", "Co", "Co", "Co", "Co", "Co", "Co", "Co", "Co", "Co", "Co", "Co", "Co", "Co", "Co", "Co", "Co", "Co", "Co", "Co", "Co", "Co", "Co", "Co", "Co", "Co", "Co", "Co"], "cell": [[3.5138, 5.555806, 0.0], [-7.0276, 5.555806, 0.0], [0.0, 1.111161, 18.178242]], "positions": [[-2.685187, 10.780376, 14.196344], [-0.871998, 6.944584, 14.608044], [-2.615193, 8.624224, 15.147338], [-4.381262, 4.680696, 15.683714], [-6.167816, 6.392458, 16.309809], [-0.87097, 8.054159, 16.807657], [-2.638135, 9.715873, 17.36875], [-4.394889, 5.829034, 17.907481], [-2.637484, 6.404266, 0.314121], [-0.879554, 8.069706, 0.861854], [-2.637842, 9.735056, 1.428929], [-0.879525, 5.828513, 1.927663], [-2.637491, 7.550683, 2.540759], [-0.879949, 9.1856, 3.089098], [-6.1502, 5.31137, 3.626885], [-0.880659, 7.002187, 4.015489], [-2.577561, 7.479206, 13.071397], [-0.866144, 9.283028, 13.101043], [-2.629689, 10.844495, 11.990161], [-0.864056, 6.964084, 11.571177], [-2.629786, 8.653174, 11.048796], [-4.388641, 4.724758, 10.517232], [-2.636964, 6.451406, 9.88659], [-0.875435, 8.095236, 9.389796], [-2.633954, 9.756517, 8.809607], [-4.392535, 5.842075, 8.319884], [-2.635727, 7.571645, 7.689035], [-0.878915, 9.196601, 7.145767], [-6.149657, 5.320978, 6.608226], [-0.879991, 7.004754, 6.223423], [-2.636592, 8.58145, 5.12028], [-4.39393, 4.826839, 5.116991], [0.866837, 5.246721, 14.198489], [-4.390371, 6.898044, 14.514379], [0.846141, 3.062306, 15.135782], [-4.413299, 10.23172, 15.69542], [0.881731, 6.407465, 16.310057], [-4.398901, 8.046484, 16.78988], [0.877581, 4.159052, 17.379559], [2.628864, 5.824862, 17.921323], [-6.150581, 6.399606, 0.312593], [-4.393929, 8.064138, 0.860049], [0.878849, 4.180839, 1.437284], [-4.394319, 5.824628, 1.920273], [0.878063, 1.99401, 2.540608], [-4.392285, 9.184286, 3.092466], [0.87732, 5.314353, 3.631254], [-4.393662, 6.998818, 4.014092], [-6.199936, 7.462542, 13.067599], [-4.396446, 9.247863, 13.056691], [0.874132, 5.274635, 11.985882], [-4.388237, 6.9801, 11.603102], [0.873102, 3.089145, 11.046431], [-4.39118, 10.269212, 10.517747], [-6.147635, 6.448831, 9.888433], [-4.391975, 8.091769, 9.393105], [0.876745, 4.198272, 8.80907], [2.636619, 5.83906, 8.318775], [0.878113, 2.014249, 7.689205], [-4.392729, 9.195724, 7.148467], [0.876861, 5.320708, 6.608306], [-4.392302, 7.00484, 6.223107], [0.87743, 3.026583, 5.120525], [2.63493, 4.827895, 5.118683], [-2.572368, 5.239618, 14.20033], [2.626478, 6.922042, 14.590286], [-2.62208, 3.066716, 15.143139], [-0.86796, 4.698867, 15.716912], [-2.620164, 6.402476, 16.320416], [-0.879431, 2.494636, 16.803208], [-2.633501, 4.165618, 17.375196], [-0.871233, 5.832821, 17.927497], [0.880556, 6.402958, 0.321203], [-0.878535, 2.511332, 0.865877], [-2.635601, 4.182326, 1.430031], [2.635723, 5.825142, 1.926793], [0.877619, 7.55226, 2.543162], [-0.879894, 3.630101, 3.091931], [-2.637847, 5.312839, 3.627654], [-0.877588, 1.445537, 4.0156], [0.869823, 7.442707, 13.097634], [-0.886069, 3.685517, 13.074552], [-2.636261, 5.294675, 11.993903], [2.614353, 6.957047, 11.57326], [-2.636028, 3.094586, 11.063249], [-0.884586, 4.717849, 10.515823], [0.876816, 6.442557, 9.876041], [-0.883567, 2.53521, 9.389083], [-2.636875, 4.19897, 8.811588], [-0.882211, 5.839859, 8.317103], [0.877116, 7.570851, 7.685605], [-0.879839, 3.640345, 7.146059], [-2.638045, 5.32073, 6.608499], [-0.878108, 1.448705, 6.224169], [-2.636571, 3.025803, 5.119752], [-0.880944, 4.828308, 5.117991]]}, "relaxed_by_dft_angstrom": {"symbols": ["Co", "Co", "Co", "Co", "Co", "Co", "Co", "Co", "Co", "Co", "Co", "Co", "Co", "Co", "Co", "Co", "Co", "Co", "Co", "Co", "Co", "Co", "Co", "Co", "Co", "Co", "Co", "Co", "Co", "Co", "Co", "Co", "Co", "Tc", "Co", "Co", "Co", "Co", "Co", "Co", "Co", "Co", "Co", "Co", "Co", "Co", "Co", "Co", "Co", "Co", "Co", "Co", "Co", "Co", "Co", "Co", "Co", "Co", "Co", "Co", "Co", "Co", "Co", "Co", "Co", "Co", "Co", "Co", "Co", "Co", "Co", "Co", "Co", "Co", "Co", "Co", "Co", "Co", "Co", "Co", "Co", "Co", "Co", "Co", "Co", "Co", "Co", "Co", "Co", "Co", "Co", "Co", "Co", "Co", "Co", "Co"], "cell": [[3.5138, 5.555806, 0.0], [-7.0276, 5.555806, 0.0], [0.0, 1.111161, 18.178242]], "positions": [[-2.724196, 10.744552, 14.190469], [-0.86071, 6.95373, 14.616366], [-2.606964, 8.615227, 15.157863], [-4.376736, 4.651675, 15.681952], [-6.183942, 6.371168, 16.319183], [-0.862093, 8.04672, 16.830252], [-2.633992, 9.701055, 17.372063], [-4.393424, 5.815327, 17.905667], [-2.632798, 6.392714, 0.321876], [-0.875991, 8.062048, 0.87303], [-2.636574, 9.723372, 1.432664], [-0.876829, 5.819369, 1.933313], [-2.638076, 7.542843, 2.544763], [-0.879072, 9.179822, 3.096163], [-6.149412, 5.302478, 3.625537], [-0.882786, 6.999953, 4.01374], [-2.541397, 7.506029, 13.062619], [-0.825698, 9.304614, 13.099335], [-2.632665, 10.858019, 11.988675], [-0.848263, 6.984332, 11.556699], [-2.624913, 8.67244, 11.043868], [-4.384047, 4.746504, 10.513535], [-2.634694, 6.465598, 9.880236], [-0.872672, 8.110192, 9.38491], [-2.633239, 9.765849, 8.805082], [-4.391837, 5.851358, 8.313889], [-2.635301, 7.582013, 7.683671], [-0.878373, 9.205949, 7.141911], [-6.149228, 5.328134, 6.60738], [-0.881043, 7.014342, 6.220024], [-2.637336, 8.584037, 5.114702], [-4.395344, 4.831196, 5.117786], [0.863352, 5.238401, 14.194015], [-4.395546, 6.886703, 14.493246], [0.83103, 3.057149, 15.138619], [-4.425222, 10.196094, 15.71126], [0.884584, 6.398286, 16.317986], [-4.405223, 8.03412, 16.828708], [0.873038, 4.144642, 17.392746], [2.627913, 5.808615, 17.929018], [-6.154866, 6.385427, 0.321864], [-4.393472, 8.053704, 0.867481], [0.879786, 4.170948, 1.444444], [-4.393898, 5.813557, 1.922778], [0.879439, 1.988528, 2.54358], [-4.391943, 9.179106, 3.100683], [0.879893, 5.308377, 3.632209], [-4.395305, 6.995587, 4.013318], [-6.242653, 7.460146, 13.05208], [-4.432844, 9.243375, 13.017386], [0.869204, 5.283312, 11.974901], [-4.388744, 7.010048, 11.601426], [0.86476, 3.098855, 11.036259], [-4.393938, 10.278062, 10.505394], [-6.148799, 6.45819, 9.88106], [-4.392071, 8.099678, 9.38659], [0.874619, 4.20574, 8.80106], [2.635405, 5.847143, 8.31209], [0.87619, 2.024113, 7.683726], [-4.393309, 9.20397, 7.143967], [0.877004, 5.328885, 6.603629], [-4.393992, 7.01446, 6.221016], [0.878072, 3.03127, 5.119673], [2.63784, 4.832615, 5.120591], [-2.527995, 5.228895, 14.203637], [2.622866, 6.908672, 14.601641], [-2.612362, 3.059189, 15.151319], [-0.85702, 4.682168, 15.731659], [-2.605731, 6.392123, 16.331064], [-0.87867, 2.481372, 16.8238], [-2.629282, 4.157257, 17.380957], [-0.869462, 5.820862, 17.937175], [0.882516, 6.393088, 0.329654], [-0.879408, 2.501959, 0.875745], [-2.635734, 4.174864, 1.437433], [2.634973, 5.815478, 1.931967], [0.879553, 7.544841, 2.552115], [-0.879415, 3.624612, 3.100229], [-2.638596, 5.306647, 3.629383], [-0.872462, 1.442243, 4.015818], [0.876869, 7.4439, 13.097268], [-0.891257, 3.689438, 13.052226], [-2.633943, 5.328068, 11.998588], [2.597762, 6.96377, 11.54685], [-2.638369, 3.117269, 11.065886], [-0.890291, 4.729804, 10.509294], [0.872486, 6.45166, 9.863449], [-0.890168, 2.548091, 9.380816], [-2.638859, 4.210727, 8.805831], [-0.884247, 5.849005, 8.310592], [0.875431, 7.581088, 7.678892], [-0.882898, 3.65031, 7.140563], [-2.638538, 5.33113, 6.603756], [-0.879637, 1.458631, 6.222353], [-2.636591, 3.029325, 5.115899], [-0.881204, 4.834548, 5.117635]]}}, {"cell": "Σ5(310) tilt boundary with one Tc", "site": "in place of one Co, 0.1 Å from site 4, 12 neighbours at 2.42–2.76 Å and the next at 3.35, +0.7 µB", "energy_from_the_grain_eV": -0.123, "dft_version": "0.2.0", "k_mesh": [5, 4, 2], "energy_eV": -492895.81603609916, "stress_GPa": [[-0.8865, 0.037, -0.0211], [0.037, 0.4149, 0.0455], [-0.0211, 0.0455, -0.3894]], "total_site_moment_bohr_magnetons": 185.85, "start_made_by": "relaxation in the learned potential PET-OMat", "start_angstrom": {"symbols": ["Co", "Co", "Co", "Co", "Co", "Co", "Co", "Co", "Co", "Co", "Co", "Co", "Co", "Co", "Co", "Co", "Co", "Co", "Co", "Co", "Co", "Co", "Co", "Co", "Co", "Co", "Co", "Co", "Co", "Co", "Co", "Co", "Co", "Co", "Co", "Tc", "Co", "Co", "Co", "Co", "Co", "Co", "Co", "Co", "Co", "Co", "Co", "Co", "Co", "Co", "Co", "Co", "Co", "Co", "Co", "Co", "Co", "Co", "Co", "Co", "Co", "Co", "Co", "Co", "Co", "Co", "Co", "Co", "Co", "Co", "Co", "Co", "Co", "Co", "Co", "Co", "Co", "Co", "Co", "Co", "Co", "Co", "Co", "Co", "Co", "Co", "Co", "Co", "Co", "Co", "Co", "Co", "Co", "Co", "Co", "Co"], "cell": [[3.5138, 5.555806, 0.0], [-7.0276, 5.555806, 0.0], [0.0, 1.111161, 18.178242]], "positions": [[-2.568248, 10.837787, 14.173105], [-0.878747, 6.937158, 14.585495], [-2.581266, 8.625865, 15.124993], [-4.383391, 4.720934, 15.700472], [-6.136631, 6.440179, 16.30196], [-0.876075, 8.069905, 16.801846], [-2.618884, 9.728393, 17.389644], [-4.388142, 5.836846, 17.924061], [-2.62955, 6.410013, 0.320064], [-0.870418, 8.073579, 0.870485], [-2.636488, 9.743436, 1.432494], [-0.876976, 5.829016, 1.930972], [-2.636168, 7.556645, 2.541358], [-0.878351, 9.18962, 3.092792], [-6.149605, 5.315002, 3.631322], [-0.881889, 7.004007, 4.018201], [-2.636432, 7.440546, 13.090294], [-0.879211, 9.236974, 13.082743], [-2.636583, 10.824998, 11.974401], [-0.883897, 6.951441, 11.590873], [-2.633534, 8.634189, 11.058036], [-4.391233, 4.706654, 10.516891], [-2.635616, 6.434034, 9.88632], [-0.879343, 8.079987, 9.393006], [-2.634959, 9.743338, 8.812379], [-4.392835, 5.829945, 8.320038], [-2.635968, 7.560968, 7.690133], [-0.879426, 9.187318, 7.148138], [-6.150428, 5.312664, 6.61199], [-0.879204, 6.996346, 6.226196], [-2.636363, 8.579086, 5.122771], [-4.393915, 4.82502, 5.120962], [0.821269, 5.263633, 14.170373], [-4.382232, 6.985481, 14.607419], [0.835137, 3.06023, 15.122581], [-4.388161, 10.252257, 15.633935], [0.856438, 6.428996, 16.297202], [-4.383699, 8.050619, 16.818295], [0.858617, 4.162945, 17.383095], [2.629773, 5.839904, 17.92039], [-6.155175, 6.403703, 0.314392], [-4.394226, 8.07662, 0.858086], [0.875012, 4.184479, 1.431086], [-4.392608, 5.832946, 1.92454], [0.876441, 1.998166, 2.539304], [-4.394755, 9.187677, 3.089876], [0.876408, 5.315045, 3.634969], [-4.394106, 7.003023, 4.015695], [-6.139495, 7.445047, 13.08579], [-4.389835, 9.249817, 13.067125], [0.881875, 5.268071, 11.972824], [-4.388676, 6.954255, 11.593258], [0.879792, 3.078694, 11.05595], [-4.391439, 10.261535, 10.512397], [-6.1494, 6.438406, 9.885115], [-4.391026, 8.079838, 9.393848], [0.878175, 4.187391, 8.812004], [2.634961, 5.830604, 8.319898], [0.878775, 2.006524, 7.688535], [-4.392047, 9.188161, 7.148546], [0.877277, 5.311647, 6.610981], [-4.391833, 6.997481, 6.22477], [0.877574, 3.022902, 5.122819], [2.635071, 4.823513, 5.119279], [-2.646253, 5.266266, 14.200918], [2.62169, 6.960019, 14.551292], [-2.646652, 3.071811, 15.125242], [-0.893451, 4.698146, 15.687721], [-2.627342, 6.429446, 16.306974], [-0.890697, 2.495401, 16.786597], [-2.63452, 4.172356, 17.375481], [-0.879717, 5.837335, 17.919724], [0.876668, 6.402635, 0.316676], [-0.887783, 2.511378, 0.86462], [-2.633405, 4.186815, 1.436884], [2.631227, 5.827872, 1.930425], [0.877869, 7.553789, 2.548285], [-0.878957, 3.630705, 3.092831], [-2.637438, 5.317336, 3.633393], [-0.875759, 1.4467, 4.018472], [0.866889, 7.44481, 13.084925], [-0.879327, 3.679578, 13.075934], [-2.634948, 5.267021, 11.988774], [2.635359, 6.957702, 11.598081], [-2.637056, 3.079196, 11.056641], [-0.879681, 4.704221, 10.517048], [0.878396, 6.438314, 9.885302], [-0.879224, 2.523817, 9.394352], [-2.635912, 4.186563, 8.811378], [-0.878973, 5.829517, 8.320759], [0.877638, 7.561561, 7.688404], [-0.879075, 3.631705, 7.148403], [-2.636969, 5.311824, 6.612007], [-0.878578, 1.440781, 6.226368], [-2.636462, 3.022495, 5.122323], [-0.880677, 4.824179, 5.120465]]}, "relaxed_by_dft_angstrom": {"symbols": ["Co", "Co", "Co", "Co", "Co", "Co", "Co", "Co", "Co", "Co", "Co", "Co", "Co", "Co", "Co", "Co", "Co", "Co", "Co", "Co", "Co", "Co", "Co", "Co", "Co", "Co", "Co", "Co", "Co", "Co", "Co", "Co", "Co", "Co", "Co", "Tc", "Co", "Co", "Co", "Co", "Co", "Co", "Co", "Co", "Co", "Co", "Co", "Co", "Co", "Co", "Co", "Co", "Co", "Co", "Co", "Co", "Co", "Co", "Co", "Co", "Co", "Co", "Co", "Co", "Co", "Co", "Co", "Co", "Co", "Co", "Co", "Co", "Co", "Co", "Co", "Co", "Co", "Co", "Co", "Co", "Co", "Co", "Co", "Co", "Co", "Co", "Co", "Co", "Co", "Co", "Co", "Co", "Co", "Co", "Co", "Co"], "cell": [[3.5138, 5.555806, 0.0], [-7.0276, 5.555806, 0.0], [0.0, 1.111161, 18.178242]], "positions": [[-2.513519, 10.851502, 14.165108], [-0.883767, 6.943173, 14.586952], [-2.546826, 8.62605, 15.113598], [-4.369412, 4.724999, 15.712098], [-6.128225, 6.449781, 16.305006], [-0.867186, 8.070156, 16.818043], [-2.601146, 9.727854, 17.398684], [-4.387313, 5.842945, 17.933548], [-2.625093, 6.412035, 0.330821], [-0.871126, 8.072695, 0.880432], [-2.634625, 9.743354, 1.438043], [-0.874691, 5.828682, 1.938419], [-2.636053, 7.5596, 2.550476], [-0.875111, 9.189822, 3.09935], [-6.148841, 5.312516, 3.634371], [-0.882559, 7.004882, 4.023212], [-2.63348, 7.439325, 13.078653], [-0.870713, 9.239506, 13.063897], [-2.642138, 10.823964, 11.968095], [-0.885729, 6.942586, 11.580878], [-2.637372, 8.631204, 11.047114], [-4.394364, 4.701743, 10.516171], [-2.635659, 6.429952, 9.880874], [-0.880625, 8.077786, 9.387543], [-2.634875, 9.742632, 8.806684], [-4.393634, 5.828714, 8.318743], [-2.635736, 7.559992, 7.688098], [-0.879814, 9.189596, 7.146027], [-6.149645, 5.314337, 6.611], [-0.881057, 6.999679, 6.22801], [-2.636356, 8.58159, 5.126016], [-4.393236, 4.830493, 5.122677], [0.780081, 5.251967, 14.159631], [-4.372539, 7.031405, 14.623827], [0.80348, 3.04785, 15.109383], [-4.383857, 10.240451, 15.599386], [0.842696, 6.429922, 16.295016], [-4.381169, 8.04504, 16.844504], [0.841341, 4.154327, 17.388243], [2.626749, 5.83945, 17.933134], [-6.156344, 6.402854, 0.322947], [-4.392914, 8.078312, 0.863075], [0.872791, 4.182085, 1.438931], [-4.391434, 5.833559, 1.932757], [0.877204, 1.996623, 2.546427], [-4.395529, 9.187736, 3.096916], [0.876487, 5.316698, 3.637375], [-4.394267, 7.005251, 4.019957], [-6.127608, 7.449997, 13.074782], [-4.37351, 9.246373, 13.029832], [0.886974, 5.2597, 11.964363], [-4.386399, 6.943018, 11.583152], [0.883921, 3.073267, 11.046352], [-4.39052, 10.261516, 10.49726], [-6.151882, 6.436737, 9.879432], [-4.390215, 8.076812, 9.390132], [0.877984, 4.186566, 8.809328], [2.634351, 5.831736, 8.3136], [0.877578, 2.008187, 7.686194], [-4.392222, 9.189903, 7.147694], [0.876751, 5.312901, 6.611182], [-4.392911, 7.000936, 6.226621], [0.877667, 3.026402, 5.121803], [2.635197, 4.827965, 5.122642], [-2.655062, 5.273648, 14.201883], [2.620635, 6.965201, 14.525882], [-2.648907, 3.067544, 15.11957], [-0.90852, 4.693268, 15.699701], [-2.622366, 6.439292, 16.31669], [-0.901715, 2.484366, 16.796445], [-2.632572, 4.175468, 17.382569], [-0.875316, 5.836728, 17.928649], [0.874491, 6.402431, 0.323603], [-0.886457, 2.509474, 0.872325], [-2.631868, 4.188486, 1.44378], [2.629505, 5.826309, 1.934154], [0.879094, 7.552249, 2.556619], [-0.880145, 3.630509, 3.100282], [-2.635782, 5.31783, 3.637876], [-0.874263, 1.446403, 4.021835], [0.850864, 7.427961, 13.082269], [-0.908694, 3.683507, 13.071696], [-2.638062, 5.266718, 11.986833], [2.634392, 6.962124, 11.594087], [-2.640561, 3.072986, 11.054163], [-0.87968, 4.698961, 10.516964], [0.879434, 6.436089, 9.88023], [-0.880987, 2.522589, 9.39063], [-2.637821, 4.18403, 8.811804], [-0.879159, 5.826705, 8.319698], [0.876108, 7.561678, 7.686091], [-0.881059, 3.633103, 7.148155], [-2.636527, 5.311055, 6.613574], [-0.879173, 1.445656, 6.227182], [-2.636771, 3.024509, 5.121753], [-0.880076, 4.82723, 5.124]]}}, {"cell": "clean Σ5(100) twist boundary", "dft_version": "0.2.0", "k_mesh": [4, 4, 2], "energy_eV": -513145.8008726877, "stress_GPa": [[2.1205, -0.0032, 0.052], [-0.0032, 2.1253, -0.1039], [0.052, -0.1039, 0.7762]], "total_site_moment_bohr_magnetons": 195.7, "start_made_by": "relaxation in the learned potential PET-OMat", "start_angstrom": {"symbols": ["Co", "Co", "Co", "Co", "Co", "Co", "Co", "Co", "Co", "Co", "Co", "Co", "Co", "Co", "Co", "Co", "Co", "Co", "Co", "Co", "Co", "Co", "Co", "Co", "Co", "Co", "Co", "Co", "Co", "Co", "Co", "Co", "Co", "Co", "Co", "Co", "Co", "Co", "Co", "Co", "Co", "Co", "Co", "Co", "Co", "Co", "Co", "Co", "Co", "Co", "Co", "Co", "Co", "Co", "Co", "Co", "Co", "Co", "Co", "Co", "Co", "Co", "Co", "Co", "Co", "Co", "Co", "Co", "Co", "Co", "Co", "Co", "Co", "Co", "Co", "Co", "Co", "Co", "Co", "Co", "Co", "Co", "Co", "Co", "Co", "Co", "Co", "Co", "Co", "Co", "Co", "Co", "Co", "Co", "Co", "Co", "Co", "Co", "Co", "Co"], "cell": [[7.453895, -2.484632, 0.0], [2.484632, 7.453895, 0.0], [0.041411, -0.082821, 18.012229]], "positions": [[7.555285, 2.411191, 14.566749], [2.457577, 2.412761, 14.564645], [2.53662, 4.83325, 14.547994], [4.999454, 2.428413, 14.39701], [7.508661, -0.006897, 14.579157], [8.761604, 3.664341, 16.238944], [3.777966, 3.635213, 16.248772], [6.243269, 1.19243, 16.242713], [1.264661, 1.160509, 16.253542], [1.291151, 3.660859, 16.351185], [2.486001, 7.464932, 0.010518], [7.440442, 0.000803, 0.009139], [7.444361, 2.511895, 0.010707], [2.500426, 2.479785, 0.010321], [2.503322, 4.995065, 0.011922], [1.223394, 1.243916, 1.786878], [1.245772, 3.738006, 1.681547], [8.720062, 3.747938, 1.788441], [3.739682, 3.717143, 1.787354], [6.204811, 1.275381, 1.787699], [2.422438, 2.496818, 3.469056], [2.486878, 4.914631, 3.468794], [2.488417, 7.46432, 3.637353], [7.458682, 0.075435, 3.467399], [7.521989, 2.493816, 3.467871], [2.769241, 5.7717, 12.472725], [7.165768, -0.792041, 12.474829], [6.664953, 2.788164, 12.49148], [8.703415, 1.23207, 12.642464], [3.291428, 2.215989, 12.460317], [6.980185, 1.015601, 10.80053], [1.482067, 2.015431, 10.790702], [8.460918, 2.968712, 10.796761], [2.963584, 3.974241, 10.785932], [7.464391, -2.47404, 10.688289], [8.698516, 1.25148, 9.016727], [3.215246, 2.239615, 9.018106], [2.741839, 5.705359, 9.016538], [7.203685, -0.715155, 9.016925], [6.733015, 2.747258, 9.015323], [2.964139, 3.974005, 7.240367], [4.972838, 2.495453, 7.345698], [6.980726, 1.01503, 7.238804], [1.48323, 2.018467, 7.239891], [8.462793, 2.970995, 7.239546], [7.170519, -0.787765, 5.558189], [6.658802, 2.782363, 5.558451], [8.699477, 1.253781, 5.389892], [3.285895, 2.209428, 5.559846], [2.773953, 5.778308, 5.559375], [2.586021, -0.073441, 14.566749], [7.426841, 4.897393, 14.564645], [5.021252, -0.136013, 14.547994], [2.514822, 7.397676, 14.39701], [5.024029, 4.962367, 14.579157], [3.792341, 1.17971, 16.238944], [6.262598, -1.33405, 16.248772], [3.758637, 6.161694, 16.242713], [6.233924, 3.645141, 16.253542], [6.260415, 6.145491, 16.351185], [4.970633, 2.495669, 0.010518], [4.95581, 4.970066, 0.009139], [2.475097, 0.027263, 0.010707], [7.469689, 4.964416, 0.010321], [4.987954, 0.025801, 0.011922], [6.192657, 3.728548, 1.786878], [6.215035, 6.222638, 1.681547], [3.750799, 1.263307, 1.788441], [6.224313, -1.25212, 1.787354], [3.720179, 6.244645, 1.787699], [7.391701, 4.98145, 3.469056], [4.97151, -0.054632, 3.468794], [4.973049, 2.495057, 3.637353], [4.97405, 5.044698, 3.467399], [2.552725, 0.009185, 3.467871], [5.253872, 0.802436, 12.472725], [4.681136, 4.177223, 12.474829], [1.69569, 0.303532, 12.49148], [3.734152, -1.252562, 12.642464], [8.260691, 4.700621, 12.460317], [4.495553, 5.984865, 10.80053], [6.451331, 4.500063, 10.790702], [3.491655, 0.48408, 10.796761], [5.448216, -0.995022, 10.785932], [4.979759, 2.495223, 10.688289], [3.729253, -1.233151, 9.016727], [8.184509, 4.724247, 9.018106], [5.226471, 0.736095, 9.016538], [4.719053, 4.254109, 9.016925], [1.763752, 0.262626, 9.015323], [5.448771, -0.995259, 7.240367], [7.45747, -2.473811, 7.345698], [4.496095, 5.984294, 7.238804], [6.452494, 4.503098, 7.239891], [3.49353, 0.486364, 7.239546], [4.685887, 4.181498, 5.558189], [1.689539, 0.297731, 5.558451], [3.730213, -1.230851, 5.389892], [8.255159, 4.69406, 5.559846], [5.258585, 0.809045, 5.559375]]}, "relaxed_by_dft_angstrom": {"symbols": ["Co", "Co", "Co", "Co", "Co", "Co", "Co", "Co", "Co", "Co", "Co", "Co", "Co", "Co", "Co", "Co", "Co", "Co", "Co", "Co", "Co", "Co", "Co", "Co", "Co", "Co", "Co", "Co", "Co", "Co", "Co", "Co", "Co", "Co", "Co", "Co", "Co", "Co", "Co", "Co", "Co", "Co", "Co", "Co", "Co", "Co", "Co", "Co", "Co", "Co", "Co", "Co", "Co", "Co", "Co", "Co", "Co", "Co", "Co", "Co", "Co", "Co", "Co", "Co", "Co", "Co", "Co", "Co", "Co", "Co", "Co", "Co", "Co", "Co", "Co", "Co", "Co", "Co", "Co", "Co", "Co", "Co", "Co", "Co", "Co", "Co", "Co", "Co", "Co", "Co", "Co", "Co", "Co", "Co", "Co", "Co", "Co", "Co", "Co", "Co"], "cell": [[7.453895, -2.484632, 0.0], [2.484632, 7.453895, 0.0], [0.041411, -0.082821, 18.012229]], "positions": [[7.574829, 2.418711, 14.557733], [2.432145, 2.408647, 14.555177], [2.541164, 4.8124, 14.54188], [4.997622, 2.438359, 14.390403], [7.501468, 0.018266, 14.568661], [8.760157, 3.667073, 16.238679], [3.775393, 3.638, 16.252567], [6.242209, 1.196888, 16.241998], [1.262055, 1.164891, 16.256473], [1.288668, 3.663792, 16.35432], [2.48478, 7.466717, 0.010639], [7.432556, 0.006865, 0.010212], [7.447611, 2.520779, 0.010316], [2.496038, 2.474037, 0.010935], [2.510206, 4.99364, 0.011153], [1.222444, 1.245851, 1.785334], [1.245297, 3.739597, 1.678866], [8.720533, 3.748169, 1.787261], [3.738557, 3.717602, 1.785328], [6.205424, 1.27712, 1.787202], [2.399749, 2.491655, 3.476951], [2.492056, 4.89271, 3.477289], [2.486952, 7.46588, 3.64385], [7.45224, 0.099365, 3.477366], [7.544876, 2.500732, 3.477572], [2.786984, 5.782823, 12.481741], [7.147217, -0.809918, 12.484297], [6.650999, 2.804309, 12.497594], [8.710272, 1.224636, 12.649071], [3.307243, 2.195138, 12.470813], [6.981502, 1.012804, 10.800795], [1.482753, 2.0117, 10.786907], [8.463848, 2.965188, 10.797476], [2.965526, 3.969527, 10.783001], [7.465246, -2.477787, 10.685154], [8.699212, 1.249433, 9.016606], [3.215365, 2.22967, 9.017033], [2.750897, 5.702629, 9.016929], [7.196454, -0.715217, 9.016311], [6.736006, 2.75362, 9.016092], [2.965117, 3.972084, 7.241911], [4.973826, 2.494118, 7.348379], [6.981194, 1.015268, 7.239984], [1.482923, 2.017292, 7.241917], [8.464552, 2.970443, 7.240043], [7.152775, -0.802818, 5.550295], [6.644372, 2.799658, 5.549956], [8.699845, 1.251672, 5.383395], [3.301175, 2.189917, 5.549879], [2.793218, 5.792469, 5.549673], [2.605566, -0.06592, 14.557733], [7.401409, 4.893279, 14.555177], [5.025795, -0.156864, 14.54188], [2.51299, 7.407622, 14.390403], [5.016837, 4.987529, 14.568661], [3.790894, 1.182442, 16.238679], [6.260024, -1.331263, 16.252567], [3.757577, 6.166151, 16.241998], [6.231318, 3.649522, 16.256473], [6.257931, 6.148423, 16.35432], [4.969412, 2.497453, 0.010639], [4.947925, 4.976129, 0.010212], [2.478348, 0.036147, 0.010316], [7.465301, 4.958669, 0.010935], [4.994838, 0.024376, 0.011153], [6.191707, 3.730483, 1.785334], [6.21456, 6.224229, 1.678866], [3.751269, 1.263538, 1.787261], [6.223189, -1.251661, 1.785328], [3.720792, 6.246383, 1.787202], [7.369012, 4.976286, 3.476951], [4.976688, -0.076554, 3.477289], [4.971583, 2.496616, 3.64385], [4.967609, 5.068629, 3.477366], [2.575613, 0.016101, 3.477572], [5.271616, 0.813559, 12.481741], [4.662586, 4.159346, 12.484297], [1.681735, 0.319677, 12.497594], [3.741009, -1.259995, 12.649071], [8.276506, 4.679769, 12.470813], [4.49687, 5.982068, 10.800795], [6.452016, 4.496331, 10.786907], [3.494584, 0.480557, 10.797476], [5.450158, -0.999736, 10.783001], [4.980614, 2.491477, 10.685154], [3.729948, -1.235199, 9.016606], [8.184628, 4.714302, 9.017033], [5.235528, 0.733366, 9.016929], [4.711823, 4.254047, 9.016311], [1.766742, 0.268989, 9.016092], [5.449749, -0.99718, 7.241911], [7.458458, -2.475146, 7.348379], [4.496562, 5.984532, 7.239984], [6.452186, 4.501924, 7.241917], [3.495288, 0.485811, 7.240043], [4.668143, 4.166445, 5.550295], [1.675108, 0.315026, 5.549956], [3.730581, -1.232959, 5.383395], [8.270438, 4.674549, 5.549879], [5.27785, 0.823206, 5.549673]]}}, {"cell": "Σ5(100) twist boundary with one Tc", "site": "in place of one Co, 0.0 Å from site 5, 12 neighbours at 2.58–2.66 Å and the next at 3.37, +1.3 µB", "energy_from_the_grain_eV": -0.458, "dft_version": "0.2.0", "k_mesh": [4, 4, 2], "energy_eV": -513423.3501368946, "stress_GPa": [[1.4757, -0.0027, 0.0643], [-0.0027, 1.4789, -0.1284], [0.0643, -0.1284, -0.0375]], "total_site_moment_bohr_magnetons": 194.95, "start_made_by": "relaxation in the learned potential PET-OMat", "start_angstrom": {"symbols": ["Co", "Co", "Co", "Co", "Co", "Co", "Co", "Co", "Co", "Co", "Co", "Co", "Co", "Co", "Co", "Co", "Co", "Co", "Co", "Co", "Co", "Co", "Co", "Co", "Co", "Co", "Co", "Co", "Co", "Co", "Co", "Co", "Co", "Co", "Co", "Co", "Co", "Co", "Co", "Co", "Co", "Co", "Co", "Co", "Co", "Co", "Co", "Co", "Co", "Co", "Co", "Co", "Co", "Tc", "Co", "Co", "Co", "Co", "Co", "Co", "Co", "Co", "Co", "Co", "Co", "Co", "Co", "Co", "Co", "Co", "Co", "Co", "Co", "Co", "Co", "Co", "Co", "Co", "Co", "Co", "Co", "Co", "Co", "Co", "Co", "Co", "Co", "Co", "Co", "Co", "Co", "Co", "Co", "Co", "Co", "Co", "Co", "Co", "Co", "Co"], "cell": [[7.453895, -2.484632, 0.0], [2.484632, 7.453895, 0.0], [0.041411, -0.082821, 18.012229]], "positions": [[7.587164, 2.462633, 14.5595], [2.421332, 2.375347, 14.557189], [2.540179, 4.773978, 14.537284], [4.998041, 2.443939, 14.391996], [7.502588, 0.06804, 14.568154], [8.748892, 3.668656, 16.269425], [3.76688, 3.629692, 16.264614], [6.249461, 1.217838, 16.254775], [1.270693, 1.1759, 16.286239], [1.289122, 3.670369, 16.364625], [2.483561, 7.472938, 0.024073], [7.433193, 0.017937, 0.022989], [7.444116, 2.528075, 0.025356], [2.497863, 2.479127, 0.025938], [2.507874, 4.995343, 0.023427], [1.222169, 1.251145, 1.793407], [1.244326, 3.744872, 1.691642], [8.718192, 3.75348, 1.795426], [3.73744, 3.721957, 1.798201], [6.205127, 1.284358, 1.799929], [2.397969, 2.495696, 3.484999], [2.490815, 4.898627, 3.48342], [2.4863, 7.470253, 3.648545], [7.45086, 0.102611, 3.48453], [7.544754, 2.505656, 3.485445], [2.783185, 5.763581, 12.459762], [7.158789, -0.793013, 12.469879], [6.653387, 2.796786, 12.494694], [8.709385, 1.227181, 12.644513], [3.306439, 2.203835, 12.470936], [6.979293, 1.014107, 10.795319], [1.488206, 2.01593, 10.783294], [8.461307, 2.961933, 10.791978], [2.971062, 3.967509, 10.775559], [7.466988, -2.47676, 10.696307], [8.700364, 1.251024, 9.01487], [3.218167, 2.230807, 9.013641], [2.752278, 5.704629, 9.018476], [7.198329, -0.714476, 9.018058], [6.736544, 2.755934, 9.013164], [2.966004, 3.974838, 7.243178], [4.975889, 2.495393, 7.3494], [6.984988, 1.016597, 7.241682], [1.484947, 2.018507, 7.244818], [8.466583, 2.973162, 7.242694], [7.155941, -0.801731, 5.554915], [6.64556, 2.80315, 5.555086], [8.701832, 1.255362, 5.388287], [3.303734, 2.190782, 5.55393], [2.796707, 5.796256, 5.553514], [2.648152, -0.06383, 14.556108], [7.359186, 4.902822, 14.554191], [5.062809, -0.161818, 14.544382], [2.513294, 7.414258, 14.412956], [4.980926, 5.001347, 14.572013], [3.803959, 1.180306, 16.251733], [6.254019, -1.314346, 16.284048], [3.760871, 6.162251, 16.270517], [6.217389, 3.663497, 16.268529], [6.256261, 6.154528, 16.365622], [4.968355, 2.503927, 0.025824], [4.945499, 4.97921, 0.024657], [2.481366, 0.04039, 0.022603], [7.459656, 4.966366, 0.023986], [4.99466, 0.033599, 0.026816], [6.189399, 3.736561, 1.798129], [6.212755, 6.229691, 1.691322], [3.750969, 1.268796, 1.799842], [6.222045, -1.244783, 1.793632], [3.719764, 6.250489, 1.795344], [7.369524, 4.981661, 3.483829], [4.974996, -0.071293, 3.483656], [4.970561, 2.502152, 3.651382], [4.966139, 5.073936, 3.48582], [2.573446, 0.020544, 3.48432], [5.265073, 0.812458, 12.481416], [4.671484, 4.162535, 12.482174], [1.705015, 0.309527, 12.475273], [3.743675, -1.258608, 12.645358], [8.262006, 4.684162, 12.456814], [4.504178, 5.9785, 10.793641], [6.453301, 4.493341, 10.781345], [3.499794, 0.485573, 10.790179], [5.449765, -0.995855, 10.781428], [4.981821, 2.492661, 10.684604], [3.732915, -1.233072, 9.015062], [8.186919, 4.716493, 9.018707], [5.238404, 0.735581, 9.014168], [4.713655, 4.254352, 9.013027], [1.76812, 0.27072, 9.017561], [5.453049, -0.995143, 7.243335], [7.460552, -2.473614, 7.352539], [4.498213, 5.986845, 7.243782], [6.455322, 4.505302, 7.243768], [3.496886, 0.486159, 7.241509], [4.669835, 4.168468, 5.555681], [1.675853, 0.317596, 5.554615], [3.731841, -1.229999, 5.387818], [8.273879, 4.67602, 5.553299], [5.281793, 0.825736, 5.553601]]}, "relaxed_by_dft_angstrom": {"symbols": ["Co", "Co", "Co", "Co", "Co", "Co", "Co", "Co", "Co", "Co", "Co", "Co", "Co", "Co", "Co", "Co", "Co", "Co", "Co", "Co", "Co", "Co", "Co", "Co", "Co", "Co", "Co", "Co", "Co", "Co", "Co", "Co", "Co", "Co", "Co", "Co", "Co", "Co", "Co", "Co", "Co", "Co", "Co", "Co", "Co", "Co", "Co", "Co", "Co", "Co", "Co", "Co", "Co", "Tc", "Co", "Co", "Co", "Co", "Co", "Co", "Co", "Co", "Co", "Co", "Co", "Co", "Co", "Co", "Co", "Co", "Co", "Co", "Co", "Co", "Co", "Co", "Co", "Co", "Co", "Co", "Co", "Co", "Co", "Co", "Co", "Co", "Co", "Co", "Co", "Co", "Co", "Co", "Co", "Co", "Co", "Co", "Co", "Co", "Co", "Co"], "cell": [[7.453895, -2.484632, 0.0], [2.484632, 7.453895, 0.0], [0.041411, -0.082821, 18.012229]], "positions": [[7.600443, 2.483115, 14.56064], [2.406041, 2.36423, 14.558482], [2.543636, 4.755351, 14.526533], [4.997047, 2.444727, 14.381312], [7.49012, 0.094686, 14.553197], [8.732291, 3.66744, 16.29994], [3.767448, 3.634705, 16.269587], [6.245909, 1.219578, 16.260906], [1.284159, 1.184863, 16.310993], [1.286713, 3.672967, 16.363315], [2.48277, 7.477916, 0.027126], [7.435957, 0.025128, 0.030085], [7.438975, 2.528476, 0.035341], [2.49895, 2.487306, 0.035931], [2.500665, 4.994798, 0.03198], [1.221409, 1.256034, 1.798569], [1.241444, 3.748762, 1.699181], [8.716059, 3.758999, 1.79699], [3.737554, 3.726462, 1.805064], [6.201866, 1.288717, 1.805007], [2.402098, 2.502089, 3.488009], [2.486215, 4.907001, 3.481624], [2.48689, 7.47274, 3.653443], [7.448788, 0.106598, 3.487221], [7.539641, 2.512703, 3.489021], [2.779554, 5.740665, 12.44685], [7.164938, -0.779818, 12.457196], [6.663923, 2.782359, 12.48896], [8.707468, 1.226804, 12.633865], [3.301329, 2.207282, 12.470621], [6.977363, 1.011926, 10.78371], [1.492314, 2.016618, 10.774038], [8.462084, 2.956129, 10.779797], [2.978301, 3.962369, 10.769361], [7.467829, -2.480116, 10.703943], [8.703745, 1.246374, 9.010297], [3.22184, 2.227653, 9.007696], [2.753797, 5.703026, 9.016502], [7.202114, -0.722963, 9.015412], [6.735857, 2.74979, 9.006323], [2.968691, 3.970897, 7.240473], [4.976562, 2.49094, 7.34592], [6.986498, 1.010205, 7.241893], [1.486612, 2.013491, 7.241722], [8.469438, 2.968839, 7.242192], [7.160484, -0.802357, 5.556267], [6.650714, 2.791912, 5.560472], [8.703047, 1.253044, 5.387733], [3.301681, 2.188144, 5.555021], [2.796837, 5.78693, 5.555173], [2.670872, -0.048521, 14.543699], [7.33293, 4.89718, 14.538677], [5.074768, -0.172304, 14.545803], [2.511738, 7.40828, 14.393989], [4.956919, 5.023271, 14.571325], [3.801953, 1.186748, 16.259666], [6.247156, -1.296403, 16.308842], [3.764519, 6.151266, 16.301358], [6.216506, 3.665423, 16.271374], [6.254421, 6.157107, 16.363341], [4.968184, 2.508686, 0.031284], [4.947334, 4.980174, 0.03452], [2.483576, 0.040515, 0.030484], [7.453353, 4.975884, 0.031614], [4.98857, 0.039962, 0.036979], [6.187839, 3.739784, 1.805796], [6.210439, 6.233551, 1.699224], [3.75008, 1.275426, 1.80431], [6.221093, -1.239603, 1.79792], [3.71805, 6.255029, 1.797648], [7.371069, 4.988714, 3.483899], [4.97277, -0.061981, 3.485878], [4.971581, 2.503878, 3.65436], [4.962129, 5.075547, 3.491247], [2.570626, 0.026148, 3.48485], [5.261785, 0.802112, 12.477952], [4.686171, 4.166247, 12.479538], [1.723641, 0.301597, 12.462866], [3.74225, -1.257293, 12.633972], [8.245022, 4.686732, 12.443432], [4.508678, 5.973959, 10.783364], [6.453722, 4.486181, 10.773809], [3.502818, 0.487232, 10.780133], [5.448038, -0.996466, 10.770376], [4.982852, 2.488238, 10.681608], [3.735017, -1.237907, 9.010378], [8.192052, 4.713096, 9.01653], [5.238946, 0.733075, 9.007189], [4.717089, 4.24723, 9.007053], [1.766024, 0.264875, 9.015197], [5.455242, -1.000887, 7.240993], [7.461284, -2.478597, 7.347724], [4.49984, 5.98193, 7.242914], [6.45846, 4.500101, 7.241258], [3.497747, 0.482155, 7.241086], [4.676836, 4.166907, 5.55845], [1.681386, 0.308168, 5.558357], [3.733408, -1.231841, 5.387729], [8.270713, 4.671805, 5.553022], [5.280559, 0.817848, 5.557096]]}}, {"cell": "Σ5(100) twist boundary with one Tc", "site": "in place of one Co, 0.2 Å from site 2, 11 neighbours at 2.39–2.84 Å and the next at 3.14, +1.1 µB", "energy_from_the_grain_eV": -0.245, "dft_version": "0.2.0", "k_mesh": [4, 4, 2], "energy_eV": -513423.1361140593, "stress_GPa": [[1.4267, -0.124, -0.1371], [-0.124, 1.5203, 0.4995], [-0.1371, 0.4995, -0.0919]], "total_site_moment_bohr_magnetons": 194.68, "start_made_by": "relaxation in the learned potential PET-OMat", "start_angstrom": {"symbols": ["Co", "Co", "Co", "Co", "Co", "Co", "Co", "Co", "Co", "Co", "Co", "Co", "Co", "Co", "Co", "Co", "Co", "Co", "Co", "Co", "Co", "Co", "Co", "Co", "Co", "Co", "Co", "Co", "Co", "Co", "Co", "Co", "Co", "Co", "Co", "Co", "Co", "Co", "Co", "Co", "Co", "Co", "Co", "Co", "Co", "Co", "Co", "Co", "Co", "Co", "Co", "Co", "Tc", "Co", "Co", "Co", "Co", "Co", "Co", "Co", "Co", "Co", "Co", "Co", "Co", "Co", "Co", "Co", "Co", "Co", "Co", "Co", "Co", "Co", "Co", "Co", "Co", "Co", "Co", "Co", "Co", "Co", "Co", "Co", "Co", "Co", "Co", "Co", "Co", "Co", "Co", "Co", "Co", "Co", "Co", "Co", "Co", "Co", "Co", "Co"], "cell": [[7.453895, -2.484632, 0.0], [2.484632, 7.453895, 0.0], [0.041411, -0.082821, 18.012229]], "positions": [[7.58981, 2.305103, 14.567259], [2.506769, 2.32602, 14.569772], [2.589043, 4.739068, 14.516525], [5.032808, 2.430727, 14.394423], [7.608708, -0.089301, 14.595585], [8.780428, 3.575198, 16.240279], [3.8134, 3.574262, 16.27464], [6.295401, 1.116983, 16.260342], [1.30603, 1.084941, 16.298028], [1.34507, 3.588744, 16.363143], [2.512645, 7.383462, 0.02739], [7.470792, -0.065869, 0.023324], [7.48923, 2.440663, 0.027449], [2.535855, 2.399313, 0.026308], [2.543081, 4.920267, 0.02832], [1.256969, 1.166074, 1.776872], [1.290696, 3.669151, 1.695776], [8.751545, 3.669621, 1.81302], [3.769601, 3.6447, 1.79123], [6.235136, 1.198387, 1.800304], [2.425411, 2.406104, 3.485431], [2.541405, 4.817778, 3.516769], [2.495723, 7.42045, 3.646774], [7.503844, 0.017817, 3.459178], [7.55896, 2.419209, 3.479129], [2.745052, 5.854362, 12.48748], [7.105019, -0.703588, 12.472756], [6.636521, 2.89319, 12.52952], [8.693589, 1.270235, 12.644653], [3.285618, 2.286585, 12.451401], [6.956425, 1.105278, 10.805326], [1.453467, 2.089974, 10.775965], [8.433996, 3.05457, 10.810922], [2.930708, 4.053357, 10.769257], [7.443421, -2.387208, 10.699702], [8.66391, 1.336087, 9.018011], [3.187221, 2.312373, 9.014926], [2.716187, 5.791594, 9.018758], [7.165764, -0.63064, 9.017845], [6.71044, 2.838812, 9.015928], [2.931054, 4.058187, 7.259993], [4.956661, 2.579278, 7.348323], [6.947852, 1.100374, 7.231865], [1.450336, 2.096494, 7.25338], [8.429669, 3.051129, 7.231371], [7.110641, -0.723919, 5.558712], [6.623363, 2.898797, 5.520747], [8.671543, 1.29608, 5.391178], [3.27753, 2.29104, 5.579217], [2.753452, 5.865145, 5.553843], [2.566528, -0.13957, 14.576032], [7.406297, 4.75281, 14.559021], [5.086449, -0.220977, 14.485739], [2.489379, 7.35573, 14.399063], [5.055085, 4.932735, 14.593092], [3.831598, 1.106478, 16.236029], [6.296772, -1.41695, 16.268991], [3.77069, 6.089042, 16.258023], [6.25796, 3.566857, 16.297969], [6.291837, 6.074132, 16.350546], [5.000191, 2.415517, 0.021239], [4.980179, 4.90804, 0.02737], [2.518937, -0.042946, 0.020512], [7.498482, 4.882948, 0.019546], [5.030259, -0.051861, 0.016925], [6.224623, 3.65151, 1.776945], [6.259216, 6.156211, 1.691821], [3.785248, 1.184477, 1.808664], [6.252203, -1.325715, 1.786565], [3.74908, 6.170444, 1.805925], [7.392684, 4.893098, 3.484931], [5.029058, -0.151058, 3.516108], [4.98072, 2.448586, 3.64683], [5.019155, 4.988137, 3.460353], [2.594233, -0.064004, 3.479531], [5.222482, 0.884685, 12.420032], [4.623134, 4.238895, 12.483692], [1.653465, 0.423604, 12.539314], [3.680943, -1.21315, 12.618696], [8.241817, 4.802027, 12.459188], [4.450663, 6.065166, 10.803964], [6.421592, 4.57055, 10.778864], [3.446319, 0.563057, 10.79528], [5.410959, -0.915957, 10.760239], [4.957933, 2.589094, 10.683204], [3.690418, -1.153811, 9.016864], [8.160864, 4.794774, 9.017329], [5.202697, 0.823487, 9.018129], [4.678246, 4.341117, 9.014407], [1.733518, 0.350321, 9.014865], [5.41526, -0.911581, 7.263609], [7.439015, -2.389499, 7.345793], [4.4621, 6.07066, 7.228638], [6.420863, 4.580783, 7.252765], [3.459701, 0.56651, 7.235292], [4.628031, 4.243862, 5.558594], [1.653712, 0.416407, 5.519797], [3.702773, -1.186784, 5.392045], [8.245828, 4.776617, 5.577976], [5.237193, 0.89479, 5.556362]]}, "relaxed_by_dft_angstrom": {"symbols": ["Co", "Co", "Co", "Co", "Co", "Co", "Co", "Co", "Co", "Co", "Co", "Co", "Co", "Co", "Co", "Co", "Co", "Co", "Co", "Co", "Co", "Co", "Co", "Co", "Co", "Co", "Co", "Co", "Co", "Co", "Co", "Co", "Co", "Co", "Co", "Co", "Co", "Co", "Co", "Co", "Co", "Co", "Co", "Co", "Co", "Co", "Co", "Co", "Co", "Co", "Co", "Co", "Tc", "Co", "Co", "Co", "Co", "Co", "Co", "Co", "Co", "Co", "Co", "Co", "Co", "Co", "Co", "Co", "Co", "Co", "Co", "Co", "Co", "Co", "Co", "Co", "Co", "Co", "Co", "Co", "Co", "Co", "Co", "Co", "Co", "Co", "Co", "Co", "Co", "Co", "Co", "Co", "Co", "Co", "Co", "Co", "Co", "Co", "Co", "Co"], "cell": [[7.453895, -2.484632, 0.0], [2.484632, 7.453895, 0.0], [0.041411, -0.082821, 18.012229]], "positions": [[7.562008, 2.255242, 14.58531], [2.540965, 2.325016, 14.578916], [2.582795, 4.748066, 14.522577], [5.037632, 2.438037, 14.393123], [7.662246, -0.126644, 14.59247], [8.775688, 3.56104, 16.244636], [3.817048, 3.577512, 16.279937], [6.302549, 1.100453, 16.279084], [1.308025, 1.078749, 16.318167], [1.347721, 3.581118, 16.376987], [2.510662, 7.375431, 0.038817], [7.474858, -0.07321, 0.033385], [7.486523, 2.426657, 0.035214], [2.541112, 2.396987, 0.033954], [2.539118, 4.916127, 0.0352], [1.255981, 1.165454, 1.779594], [1.288967, 3.667263, 1.702968], [8.749677, 3.667018, 1.823736], [3.766871, 3.643833, 1.797262], [6.232059, 1.194446, 1.806183], [2.425083, 2.403943, 3.490559], [2.540106, 4.821898, 3.51406], [2.494437, 7.428602, 3.653914], [7.5041, 0.014414, 3.459138], [7.550013, 2.414573, 3.477837], [2.733927, 5.859095, 12.483981], [7.113909, -0.667911, 12.461166], [6.656001, 2.922719, 12.534508], [8.707208, 1.285834, 12.639056], [3.274642, 2.299433, 12.446279], [6.966572, 1.124487, 10.789851], [1.453133, 2.10127, 10.763904], [8.436995, 3.073122, 10.809231], [2.926969, 4.06018, 10.755098], [7.446275, -2.378581, 10.693067], [8.66686, 1.339428, 9.008402], [3.189756, 2.317096, 9.00574], [2.710342, 5.799048, 9.010606], [7.168301, -0.623828, 9.012502], [6.714169, 2.845095, 9.007429], [2.931599, 4.056798, 7.259695], [4.958098, 2.580565, 7.343229], [6.94963, 1.101193, 7.226632], [1.451121, 2.09593, 7.251262], [8.431244, 3.05402, 7.225733], [7.112778, -0.718818, 5.55771], [6.629212, 2.897775, 5.523487], [8.678594, 1.290211, 5.389855], [3.277225, 2.294558, 5.579928], [2.746508, 5.859334, 5.557766], [2.536512, -0.143778, 14.584212], [7.402241, 4.66526, 14.542849], [5.114574, -0.256541, 14.441489], [2.477978, 7.356156, 14.409343], [5.062484, 4.934336, 14.586123], [3.82035, 1.108396, 16.260815], [6.311918, -1.444669, 16.300437], [3.769418, 6.083895, 16.267792], [6.249698, 3.549671, 16.31615], [6.285963, 6.050195, 16.371986], [4.999017, 2.412159, 0.028571], [4.97932, 4.904671, 0.037914], [2.516867, -0.053166, 0.029199], [7.496433, 4.869338, 0.028529], [5.025893, -0.059269, 0.019661], [6.222084, 3.650222, 1.779336], [6.257722, 6.153615, 1.698737], [3.785603, 1.181921, 1.818015], [6.248261, -1.329745, 1.789712], [3.747682, 6.16849, 1.814777], [7.392467, 4.886581, 3.489516], [5.029256, -0.150007, 3.518603], [4.979429, 2.456697, 3.649773], [5.019952, 4.984749, 3.46517], [2.585629, -0.06682, 3.47703], [5.222311, 0.938566, 12.373623], [4.614747, 4.24335, 12.477187], [1.645943, 0.438857, 12.541077], [3.653265, -1.205226, 12.584984], [8.241934, 4.850762, 12.45365], [4.440692, 6.066242, 10.794053], [6.422409, 4.579145, 10.762609], [3.434404, 0.569432, 10.788102], [5.412207, -0.900066, 10.75006], [4.953963, 2.608718, 10.661978], [3.69102, -1.150573, 9.011632], [8.166488, 4.804495, 9.013018], [5.201078, 0.831155, 9.015399], [4.677847, 4.350156, 9.004312], [1.732944, 0.3535, 9.008181], [5.417975, -0.909851, 7.264748], [7.439765, -2.38827, 7.341499], [4.461991, 6.07206, 7.222554], [6.422894, 4.582344, 7.251271], [3.461894, 0.566455, 7.230128], [4.627385, 4.248345, 5.558592], [1.660041, 0.412833, 5.523613], [3.708822, -1.193564, 5.391972], [8.245724, 4.784159, 5.580405], [5.232381, 0.890292, 5.561522]]}}, {"cell": "Σ5(100) twist boundary with one Tc", "site": "in place of one Co, 0.1 Å from site 6, with like sites only 2.45 Å apart, 12 neighbours at 2.45–2.59 Å and the next at 3.45, +0.8 µB", "energy_from_the_grain_eV": -0.085, "dft_version": "0.2.0", "k_mesh": [4, 4, 2], "energy_eV": -513422.9723393858, "stress_GPa": [[1.3214, -0.0165, 0.0529], [-0.0165, 1.3287, 0.1136], [0.0529, 0.1136, -0.2199]], "total_site_moment_bohr_magnetons": 194.13, "start_made_by": "relaxation in the learned potential PET-OMat", "start_angstrom": {"symbols": ["Co", "Co", "Co", "Co", "Co", "Co", "Co", "Co", "Co", "Co", "Co", "Co", "Co", "Co", "Co", "Co", "Co", "Co", "Co", "Co", "Co", "Co", "Co", "Co", "Co", "Co", "Co", "Co", "Co", "Co", "Co", "Co", "Co", "Co", "Co", "Co", "Co", "Co", "Co", "Co", "Co", "Co", "Co", "Co", "Co", "Co", "Co", "Co", "Co", "Co", "Co", "Co", "Co", "Co", "Co", "Tc", "Co", "Co", "Co", "Co", "Co", "Co", "Co", "Co", "Co", "Co", "Co", "Co", "Co", "Co", "Co", "Co", "Co", "Co", "Co", "Co", "Co", "Co", "Co", "Co", "Co", "Co", "Co", "Co", "Co", "Co", "Co", "Co", "Co", "Co", "Co", "Co", "Co", "Co", "Co", "Co", "Co", "Co", "Co", "Co"], "cell": [[7.453895, -2.484632, 0.0], [2.484632, 7.453895, 0.0], [0.041411, -0.082821, 18.012229]], "positions": [[7.56211, 2.352574, 14.567904], [2.391771, 2.376918, 14.515586], [2.534937, 4.789046, 14.528441], [5.015973, 2.435013, 14.371876], [7.489874, -0.026004, 14.57878], [8.738044, 3.61886, 16.239925], [3.754133, 3.62611, 16.25781], [6.258339, 1.137629, 16.254291], [1.217083, 1.124943, 16.264613], [1.295146, 3.616797, 16.359262], [2.458454, 7.424976, 0.02427], [7.418911, -0.037399, 0.022784], [7.439938, 2.465766, 0.025595], [2.47406, 2.438839, 0.036636], [2.492598, 4.95276, 0.028129], [1.205416, 1.201883, 1.783409], [1.234395, 3.696646, 1.701465], [8.702, 3.702788, 1.814115], [3.717787, 3.673623, 1.799973], [6.18698, 1.228653, 1.793613], [2.37787, 2.434044, 3.498899], [2.480875, 4.85156, 3.502578], [2.471705, 7.444101, 3.653867], [7.439907, 0.055509, 3.478001], [7.517134, 2.444425, 3.478547], [2.81243, 5.834179, 12.493274], [7.169825, -0.755591, 12.466069], [6.682672, 2.866353, 12.505649], [8.713621, 1.267572, 12.64077], [3.327414, 2.264139, 12.457449], [6.998071, 1.068991, 10.800134], [1.503876, 2.068827, 10.774566], [8.485829, 3.022963, 10.806516], [2.984057, 4.027522, 10.780527], [7.490616, -2.425528, 10.689406], [8.717164, 1.307282, 9.01931], [3.239183, 2.284069, 9.01985], [2.770101, 5.757566, 9.019555], [7.214545, -0.661706, 9.01913], [6.759186, 2.80772, 9.018741], [2.982727, 4.028194, 7.250167], [5.000707, 2.54303, 7.352468], [6.998174, 1.070348, 7.243638], [1.503329, 2.07081, 7.257542], [8.483752, 3.023629, 7.235226], [7.175327, -0.757473, 5.572246], [6.664861, 2.865793, 5.545508], [8.704624, 1.285446, 5.393728], [3.320883, 2.256236, 5.567343], [2.816645, 5.8396, 5.545878], [2.543067, -0.155814, 14.547454], [7.360806, 4.799592, 14.537144], [5.040469, -0.249776, 14.493658], [2.471975, 7.401264, 14.391041], [4.997583, 4.93719, 14.581681], [3.777804, 1.129556, 16.201793], [6.221749, -1.382885, 16.260818], [3.732232, 6.134254, 16.254446], [6.211127, 3.582992, 16.283151], [6.241735, 6.06172, 16.351254], [4.960647, 2.458477, 0.039667], [4.928408, 4.931511, 0.027083], [2.455167, -0.020848, 0.032333], [7.443804, 4.903531, 0.026937], [4.986005, -0.039508, 0.03756], [6.177696, 3.685033, 1.793919], [6.203544, 6.174178, 1.69366], [3.734034, 1.21703, 1.801168], [6.204133, -1.300738, 1.80439], [3.696342, 6.201634, 1.799212], [7.346933, 4.921063, 3.504772], [4.963743, -0.116687, 3.495605], [4.95425, 2.473169, 3.648851], [4.954396, 5.027073, 3.476943], [2.549738, -0.037852, 3.472525], [5.291914, 0.860218, 12.489603], [4.686978, 4.210655, 12.467334], [1.703065, 0.394334, 12.506288], [3.73964, -1.229234, 12.640337], [8.292096, 4.751037, 12.461665], [4.512239, 6.04021, 10.799477], [6.472323, 4.549079, 10.776703], [3.51333, 0.536452, 10.807557], [5.465873, -0.943126, 10.778016], [5.008387, 2.542957, 10.687939], [3.746389, -1.17767, 9.019606], [8.207781, 4.768949, 9.019274], [5.253257, 0.787717, 9.019427], [4.730113, 4.307293, 9.019299], [1.789139, 0.324227, 9.018944], [5.466104, -0.940641, 7.250232], [7.485741, -2.425477, 7.353434], [4.514287, 6.040426, 7.242869], [6.471754, 4.555632, 7.258212], [3.514642, 0.54034, 7.234405], [4.691722, 4.212826, 5.57086], [1.696733, 0.380911, 5.542733], [3.735774, -1.196034, 5.39233], [8.289925, 4.739478, 5.570938], [5.302526, 0.87002, 5.541449]]}, "relaxed_by_dft_angstrom": {"symbols": ["Co", "Co", "Co", "Co", "Co", "Co", "Co", "Co", "Co", "Co", "Co", "Co", "Co", "Co", "Co", "Co", "Co", "Co", "Co", "Co", "Co", "Co", "Co", "Co", "Co", "Co", "Co", "Co", "Co", "Co", "Co", "Co", "Co", "Co", "Co", "Co", "Co", "Co", "Co", "Co", "Co", "Co", "Co", "Co", "Co", "Co", "Co", "Co", "Co", "Co", "Co", "Co", "Co", "Co", "Co", "Tc", "Co", "Co", "Co", "Co", "Co", "Co", "Co", "Co", "Co", "Co", "Co", "Co", "Co", "Co", "Co", "Co", "Co", "Co", "Co", "Co", "Co", "Co", "Co", "Co", "Co", "Co", "Co", "Co", "Co", "Co", "Co", "Co", "Co", "Co", "Co", "Co", "Co", "Co", "Co", "Co", "Co", "Co", "Co", "Co"], "cell": [[7.453895, -2.484632, 0.0], [2.484632, 7.453895, 0.0], [0.041411, -0.082821, 18.012229]], "positions": [[7.558251, 2.354973, 14.568422], [2.380181, 2.372666, 14.490359], [2.533507, 4.797314, 14.528254], [5.011286, 2.44337, 14.339179], [7.479183, -0.023577, 14.574896], [8.739792, 3.623215, 16.236266], [3.761845, 3.658057, 16.257802], [6.285797, 1.142829, 16.266749], [1.19957, 1.130845, 16.269126], [1.303611, 3.616628, 16.356007], [2.457168, 7.431959, 0.025777], [7.423925, -0.034174, 0.030897], [7.444077, 2.466697, 0.028951], [2.467296, 2.454529, 0.055524], [2.491546, 4.958377, 0.030894], [1.201856, 1.209863, 1.794925], [1.235353, 3.704128, 1.712055], [8.704617, 3.709613, 1.821123], [3.720945, 3.68211, 1.809967], [6.191539, 1.234716, 1.797461], [2.382238, 2.440675, 3.504279], [2.483327, 4.866338, 3.505703], [2.480189, 7.451867, 3.664689], [7.436693, 0.063103, 3.488723], [7.519633, 2.453453, 3.485888], [2.805532, 5.826527, 12.480497], [7.171117, -0.75417, 12.461964], [6.686636, 2.870359, 12.502645], [8.715454, 1.261786, 12.629216], [3.32411, 2.266381, 12.436988], [6.996766, 1.066435, 10.794702], [1.499758, 2.063492, 10.76445], [8.483088, 3.022575, 10.801194], [2.980779, 4.022912, 10.768051], [7.486222, -2.430247, 10.681483], [8.713445, 1.30143, 9.01551], [3.241304, 2.278478, 9.017128], [2.766436, 5.752968, 9.016193], [7.214466, -0.666997, 9.014951], [6.758422, 2.801576, 9.015553], [2.981588, 4.020078, 7.25349], [4.997377, 2.537024, 7.350768], [6.995242, 1.063861, 7.244879], [1.503103, 2.062636, 7.260351], [8.481475, 3.01874, 7.235217], [7.180361, -0.759832, 5.577302], [6.665586, 2.854307, 5.554842], [8.705674, 1.274051, 5.39961], [3.316605, 2.253382, 5.573402], [2.807918, 5.827661, 5.557796], [2.538464, -0.158813, 14.530847], [7.370583, 4.803107, 14.538736], [5.04359, -0.243343, 14.47599], [2.489015, 7.394031, 14.388794], [5.005747, 4.941378, 14.573058], [3.777764, 1.13357, 16.20804], [6.219448, -1.374388, 16.264926], [3.735224, 6.138435, 16.262652], [6.212055, 3.579572, 16.285617], [6.240545, 6.049415, 16.358819], [4.97142, 2.475391, 0.058131], [4.93134, 4.931167, 0.034471], [2.442484, -0.027845, 0.049906], [7.448077, 4.906909, 0.030859], [4.990677, -0.042428, 0.05497], [6.180757, 3.690405, 1.802353], [6.202351, 6.177259, 1.697444], [3.732449, 1.224216, 1.807919], [6.205641, -1.291966, 1.813312], [3.698972, 6.206002, 1.807786], [7.356001, 4.930876, 3.504673], [4.959433, -0.100623, 3.492808], [4.965626, 2.48104, 3.657338], [4.959076, 5.029889, 3.483394], [2.545774, -0.032847, 3.476547], [5.285197, 0.850494, 12.46811], [4.68557, 4.216037, 12.459762], [1.703106, 0.389965, 12.489981], [3.738041, -1.239331, 12.631703], [8.290681, 4.758229, 12.457799], [4.509221, 6.034609, 10.793284], [6.471833, 4.546522, 10.768794], [3.510801, 0.529594, 10.79867], [5.467359, -0.947092, 10.769506], [5.007343, 2.542046, 10.683734], [3.74508, -1.184719, 9.014215], [8.209243, 4.765596, 9.01646], [5.249648, 0.784816, 9.016254], [4.731778, 4.301718, 9.014692], [1.787195, 0.315756, 9.014311], [5.465201, -0.947622, 7.249586], [7.482231, -2.432248, 7.351594], [4.512997, 6.033174, 7.242813], [6.470685, 4.547682, 7.258044], [3.513054, 0.532234, 7.231974], [4.689532, 4.211665, 5.57274], [1.700844, 0.369996, 5.550233], [3.736394, -1.212125, 5.390602], [8.282734, 4.738883, 5.57463], [5.294008, 0.854493, 5.550082]]}}], "run_times": ["r²SCAN equation of state in the DFT code (1 atoms): 20 s on 16 vCPUs (Intel Xeon).", "vibrations with the learned potential PET-OMat (108 atoms): 93 s on 16 vCPUs (AMD EPYC).", "search for sites, and vibrations, with the learned potential PET-OMat, 4 runs (88 to 108 atoms): 77 to 200 s each on 16 vCPUs (AMD EPYC).", "r²SCAN relaxation, 2 runs (108 atoms): 507 to 1,332 s each on 16 vCPUs (AMD EPYC).", "search for the boundary's structure with the learned potential PET-OMat, 3 runs (88 to 100 atoms): 51 to 63 s each on 16 vCPUs (AMD EPYC).", "r²SCAN relaxation, 12 runs (88 to 100 atoms): 666 to 4,466 s each on 60 vCPUs (AMD EPYC, Intel Xeon)."]}